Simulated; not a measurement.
{"series": "On fluorides and fluorinated surfaces, a metal atom takes 1 H in exchange for the surface's halide", "what_changes": "the surface", "about": "These values are gathered from the members' own records, and the series may have further members that aren't given here. A pair of members is compared in the methods that have both. The methods disagree on it if two put it in opposite orders, each by more than any stated margin, and it's otherwise too close to tell if one is within that margin. Signs are counted likewise. A percentage is null where the mean size is within the margin. Agreement between methods doesn't show that they're right.", "quantities": [{"quantity": "the energy to take up the last ligand from its acid, in eV", "methods_and_checks": ["A model of a step in thermal atomic layer etching. Materials and reagents are varied systematically, so this pair needn't be a known or workable etch. Each value is the energy of its equation's right side less the left, so a large positive one is a very unfavourable step. What isn't in square brackets is a gas. Each gas is the one written molecule, though some would condense or form dimers, as those of Al and Ga do strongly. Plane-wave PAW DFT, with no zero-point terms. Learned potentials proposed the structures, r²SCAN+rVV10 converged them, and any other method is a single point on those. RPBE has no dispersion term, so can put a state that dispersion binds, as it does a large adsorbed molecule, far too high. This sort missed our check against the temperatures at which chlorosilanes and TiCl₄ begin to etch fluoride powders, which tests only an order. Over 17 cases, the energy of an atom's whole removal from one flat face in r²SCAN+rVV10 put 28 of 38 like pairs (74%) in the measured order, where the mark was 75% and chance gives 50%. Those cases rest on seven slabs, and no other ligand or sort of surface was tested. With two or more ligands on the atom, one search alone can miss a far lower form. "], "members": [{"member": "BaF₂(111)", "note": "[surface] + H₂ → [Ba with 1 H] + HF.", "r²SCAN+rVV10": 2.51, "HSE06-D3(BJ)": 2.29, "rev-vdW-DF2": 2.45, "RPBE": 2.31, "ωB97M-V": 2.38}, {"member": "CaF₂(111)", "note": "[surface] + H₂ → [Ca with 1 H] + HF.", "r²SCAN+rVV10": 2.54, "rev-vdW-DF2": 2.46, "RPBE": 2.31, "ωB97M-V": 2.42}, {"member": "CdF₂(111)", "note": "[surface] + H₂ → [Cd with 1 H] + HF. By a learned potential, the surface with 1 H on its Cd atom and 1 F fewer is metastable by about 3.0 eV.", "r²SCAN+rVV10": 1.49, "HSE06-D3(BJ)": 1.22, "RPBE": 1.1, "ωB97M-V": 1.44}, {"member": "GaF₃(01-12) at its fivefold site", "note": "[surface] + H₂ → [Ga with 1 H] + HF. By a learned potential, the surface with 1 H on its Ga atom and 1 F fewer is metastable by about 2.8 eV.", "r²SCAN+rVV10": 1.38, "HSE06-D3(BJ)": 1.12, "rev-vdW-DF2": 1.1, "ωB97M-V": 1.29}, {"member": "GaN(0001), with three F for every four top Ga atoms", "note": "[surface] + H₂ → [Ga with 1 H] + HF. With 1 H, 8 of the surface's own F have gone to new sites, and that state's energy includes this, on which the methods can differ much. Its own record lists a doubt.", "HSE06-D3(BJ)": 0.51, "rev-vdW-DF2": 0.66, "RPBE": 0.43, "ωB97M-V": 0.69}, {"member": "HfF₄(-111)", "note": "[surface] + H₂ → [Hf with 1 H] + HF. With 1 H, 1 H lies under the surface, and no way there was calculated. So that state's energy isn't that of binding on top. This slab ends otherwise than ZrF₄'s of the same face, with two terminal F on the site for one, so their difference isn't the element's.", "r²SCAN+rVV10": 2.12, "HSE06-D3(BJ)": 1.84, "rev-vdW-DF2": 1.94, "ωB97M-V": 2.03}, {"member": "HfF₄(100)", "note": "[surface] + H₂ → [Hf with 1 H] + HF.", "r²SCAN+rVV10": 2.28, "HSE06-D3(BJ)": 2.04, "rev-vdW-DF2": 2.19, "RPBE": 2.02, "ωB97M-V": 2.13}, {"member": "HfF₄(100) with one added HfF₄ unit", "note": "[surface] + H₂ → [Hf with 1 H] + HF. It starts from a rebuilt surface, 0.09 eV below the prepared one in r²SCAN+rVV10, in which the Hf atom has 6 F as neighbours. HSE06-D3(BJ), rev-vdW-DF2 and above all RPBE put the prepared surface below the rebuilt one, which shifts their values wherever only one side is rebuilt. With 1 H, 1 H lies under the surface, and no way there was calculated. So that state's energy isn't that of binding on top.", "r²SCAN+rVV10": 2.1, "HSE06-D3(BJ)": 1.79, "rev-vdW-DF2": 1.94, "ωB97M-V": 2.06}, {"member": "InF₃(01-12)", "note": "[surface] + H₂ → [In with 1 H] + HF. With 1 H, 1 H lies under the surface, and no way there was calculated. So that state's energy isn't that of binding on top. By a learned potential, the surface with 1 H on its In atom and 1 F fewer is metastable by about 1.4 eV.", "r²SCAN+rVV10": 1.26, "rev-vdW-DF2": 1.0, "RPBE": 0.74, "ωB97M-V": 1.16}, {"member": "LaF₃(0001)", "note": "[surface] + H₂ → [La with 1 H] + HF. With 1 H, 1 H lies under the surface, and no way there was calculated. So that state's energy isn't that of binding on top.", "r²SCAN+rVV10": 2.3, "HSE06-D3(BJ)": 2.0, "rev-vdW-DF2": 2.15, "RPBE": 1.81, "ωB97M-V": 2.25}, {"member": "LiF(100)", "note": "[surface] + H₂ → [Li with 1 H] + HF.", "r²SCAN+rVV10": 2.66, "HSE06-D3(BJ)": 2.43, "rev-vdW-DF2": 2.56, "RPBE": 2.38, "ωB97M-V": 2.52}, {"member": "MgF₂(110)", "note": "[surface] + H₂ → [Mg with 1 H] + HF. By a learned potential, the surface with 1 H on its Mg atom and 1 F fewer is metastable by about 0.3 eV.", "r²SCAN+rVV10": 2.6, "HSE06-D3(BJ)": 2.34, "rev-vdW-DF2": 2.42, "RPBE": 2.17, "ωB97M-V": 2.46}, {"member": "NiF₂(110)", "note": "[surface] + H₂ → [Ni with 1 H] + HF. With 1 H, 1 H lies under the surface, and no way there was calculated. So that state's energy isn't that of binding on top. HSE06-D3(BJ) and rev-vdW-DF2 are less sure here. Its own record lists a doubt.", "r²SCAN+rVV10": 1.13, "HSE06-D3(BJ)": 1.01, "rev-vdW-DF2": 0.54, "RPBE": 0.43, "ωB97M-V": 1.21}, {"member": "SnF₄(001)", "note": "[surface] + H₂ → [Sn with 1 H] + HF. By a learned potential, the surface with 1 H on its Sn atom and 1 F fewer is metastable by about 0.7 eV.", "r²SCAN+rVV10": 0.2, "HSE06-D3(BJ)": -0.06, "rev-vdW-DF2": 0.08, "RPBE": 0.04, "ωB97M-V": 0.02}, {"member": "SrF₂(111)", "note": "[surface] + H₂ → [Sr with 1 H] + HF.", "r²SCAN+rVV10": 2.52, "HSE06-D3(BJ)": 2.3, "rev-vdW-DF2": 2.44, "RPBE": 2.3, "ωB97M-V": 2.39}, {"member": "YF₃(010)", "note": "[surface] + H₂ → [Y with 1 H] + HF.", "r²SCAN+rVV10": 2.5, "HSE06-D3(BJ)": 2.26, "rev-vdW-DF2": 2.39, "RPBE": 2.18, "ωB97M-V": 2.4}, {"member": "ZnF₂(110)", "note": "[surface] + H₂ → [Zn with 1 H] + HF. With 1 H, 1 H lies under the surface, and no way there was calculated. So that state's energy isn't that of binding on top. By a learned potential, the surface with 1 H on its Zn atom and 1 F fewer is metastable by about 1.6 eV.", "r²SCAN+rVV10": 1.38, "HSE06-D3(BJ)": 1.15, "rev-vdW-DF2": 1.16, "RPBE": 0.95, "ωB97M-V": 1.33}, {"member": "amorphous AlF₃", "note": "[surface] + H₂ → [Al with 1 H] + HF. Its own record lists a doubt.", "r²SCAN+rVV10": 1.81, "HSE06-D3(BJ)": 1.61, "rev-vdW-DF2": 1.66, "RPBE": 1.54}, {"member": "amorphous AlOF", "note": "[surface] + H₂ → [Al with 1 H] + HF. It starts from a rebuilt surface, 0.21 eV below the prepared one in r²SCAN+rVV10, in which the Al atom has 4 F and 2 O as neighbours. An O and an F have also traded sites about 5 Å from that atom, which gives 0.05 eV of that gain. Its own record lists a doubt.", "r²SCAN+rVV10": 1.97, "HSE06-D3(BJ)": 1.74, "rev-vdW-DF2": 1.8, "RPBE": 1.64, "ωB97M-V": 1.83}, {"member": "amorphous Al₂O₃ with 7.2 F per nm²", "note": "[surface] + H₂ → [Al with 1 H] + HF. The whole face can rebuild to a lower form. Its own record lists a doubt.", "r²SCAN+rVV10": 1.81, "HSE06-D3(BJ)": 1.63, "RPBE": 1.57, "ωB97M-V": 1.7}, {"member": "amorphous HfF₄", "note": "[surface] + H₂ → [Hf with 1 H] + HF. With 1 H, 1 H lies under the surface, and no way there was calculated. So that state's energy isn't that of binding on top. Its own record lists a doubt.", "r²SCAN+rVV10": 1.99, "rev-vdW-DF2": 1.81, "ωB97M-V": 1.9}, {"member": "amorphous HfOF₂", "note": "[surface] + H₂ → [Hf with 1 H] + HF. It starts from a rebuilt surface, 0.24 eV below the prepared one in r²SCAN+rVV10, in which the Hf atom has moved 2.1 Å and has 6 F and 1 O as neighbours. Its own record lists a doubt.", "r²SCAN+rVV10": 2.0, "rev-vdW-DF2": 1.82, "ωB97M-V": 1.9}, {"member": "amorphous HfO₂ with 6.7 F per nm²", "note": "[surface] + H₂ → [Hf with 1 H] + HF. It starts from a rebuilt surface, 0.21 eV below the prepared one in r²SCAN+rVV10, in which the Hf atom has 5 F and 1 O as neighbours. An O and an F beside that atom have traded sites. With 1 H, 1 H lies under the surface, and no way there was calculated. So that state's energy isn't that of binding on top. The whole face can rebuild to a lower form. Its own record lists a doubt.", "r²SCAN+rVV10": 2.23, "HSE06-D3(BJ)": 1.91, "rev-vdW-DF2": 2.04, "RPBE": 1.73, "ωB97M-V": 2.13}, {"member": "amorphous SiO₂ with 4.1 F per nm²", "note": "[surface] + H₂ → [Si with 1 H] + HF. The whole face can rebuild to a lower form. Its own record lists a doubt.", "r²SCAN+rVV10": 1.46, "HSE06-D3(BJ)": 1.27, "rev-vdW-DF2": 1.31, "RPBE": 1.17, "ωB97M-V": 1.35}, {"member": "amorphous ZrF₄", "note": "[surface] + H₂ → [Zr with 1 H] + HF. With 1 H, 1 H lies under the surface, and no way there was calculated. So that state's energy isn't that of binding on top. Its own record lists a doubt.", "r²SCAN+rVV10": 2.02, "HSE06-D3(BJ)": 1.84, "rev-vdW-DF2": 2.04, "ωB97M-V": 1.99}, {"member": "fluorinated anatase TiO₂(101), with 10.3 F per nm²", "note": "[surface] + H₂ → [Ti with 1 H] + HF. By a learned potential, the surface with 1 H on its Ti atom and 1 F fewer is metastable by about 1.7 eV.", "r²SCAN+rVV10": 1.91, "HSE06-D3(BJ)": 1.61, "rev-vdW-DF2": 1.76, "ωB97M-V": 1.78}, {"member": "fluorinated bixbyite In₂O₃(111), with 3.4 F per nm²", "note": "[surface] + H₂ → [In with 1 H] + HF. By a learned potential, the surface with 1 H on its In atom and 1 F fewer is metastable by about 2.0 eV.", "r²SCAN+rVV10": 1.66, "HSE06-D3(BJ)": 1.39, "rev-vdW-DF2": 1.45, "RPBE": 1.26, "ωB97M-V": 1.6}, {"member": "fluorinated bixbyite Y₂O₃(111), with 3.1 F per nm²", "note": "[surface] + H₂ → [Y with 1 H] + HF.", "r²SCAN+rVV10": 2.48, "HSE06-D3(BJ)": 2.24, "rev-vdW-DF2": 2.38, "RPBE": 2.19, "ωB97M-V": 2.38}, {"member": "fluorinated monoclinic HfO₂(-111), with 18.3 F per nm²", "note": "[surface] + H₂ → [Hf with 1 H] + HF. It starts from a rebuilt surface, 1.19 eV below the prepared one in r²SCAN+rVV10, in which the Hf atom has already come out onto the surface, 6.3 Å from its site, and has 6 F as neighbours. An O and an F have also traded sites 8 Å from that atom, which gives 0.2 eV of that gain. With 1 H, 1 of the surface's own O has changed site. That state's energy includes this, on which the methods can differ much. With 1 H, the Hf atom has moved 6.5 Å from its place in the rebuilt surface. The whole face can rebuild to a lower form. Its own record lists a doubt.", "r²SCAN+rVV10": 2.15, "HSE06-D3(BJ)": 2.09, "rev-vdW-DF2": 2.31, "RPBE": 3.03, "ωB97M-V": 2.06}, {"member": "fluorinated monoclinic ZrO₂(-111), with 18.0 F per nm²", "note": "[surface] + H₂ → [Zr with 1 H] + HF. It starts from a rebuilt surface, 0.85 eV below the prepared one in r²SCAN+rVV10, in which the Zr atom has already come out onto the surface, 6.4 Å from its site, and has 6 F as neighbours. An O and an F have also traded sites 8 Å from that atom, which gives 0.2 eV of that gain. With 1 H, 1 of the surface's own O has changed site. That state's energy includes this, on which the methods can differ much. With 1 H, the Zr atom has sunk back towards the slab, which undoes part of the rebuilding. The whole face can rebuild to a lower form. Its own record lists a doubt.", "r²SCAN+rVV10": 1.9, "HSE06-D3(BJ)": 1.86, "rev-vdW-DF2": 2.22, "RPBE": 3.6, "ωB97M-V": 1.89}, {"member": "fluorinated rutile SnO₂(110), with 9.3 F per nm²", "note": "[surface] + H₂ → [Sn with 1 H] + HF. By a learned potential, the surface with 1 H on its Sn atom and 1 F fewer is metastable by about 1.9 eV. Its own record lists a doubt.", "r²SCAN+rVV10": 0.49, "rev-vdW-DF2": 0.33, "ωB97M-V": 0.33}, {"member": "fluorinated wurtzite ZnO(10-10), with 11.9 F per nm²", "note": "[surface] + H₂ → [Zn with 1 H] + HF. With 1 H, 1 of the surface's own O has changed site. That state's energy includes this, on which the methods can differ much. With 1 H, the Zn atom has moved 4.3 Å from its site, and is already partly removed. By a learned potential, the surface with 1 H on its Zn atom and 1 F fewer is metastable by about 0.7 eV. The whole face can rebuild to a lower form.", "HSE06-D3(BJ)": 0.69, "RPBE": 0.5, "ωB97M-V": 0.83}, {"member": "fluorinated α-Al₂O₃(0001), with 10.2 F per nm²", "note": "[surface] + H₂ → [Al with 1 H] + HF. It starts from a rebuilt surface, 0.97 eV below the prepared one in r²SCAN+rVV10, in which the Al atom has moved 5.5 Å and has 3 F and 3 O as neighbours. With 1 H, 1 of the surface's own F has gone to a new site, and that state's energy includes this, on which the methods can differ much. By a learned potential, the surface with 1 H on its Al atom and 1 F fewer is metastable by about 0.2 eV. Its own record lists a doubt.", "r²SCAN+rVV10": 2.16, "HSE06-D3(BJ)": 1.86, "rev-vdW-DF2": 1.92, "RPBE": 1.54, "ωB97M-V": 2.04}, {"member": "fluorinated α-Al₂O₃(0001), with 15.3 F per nm²", "note": "[surface] + H₂ → [Al with 1 H] + HF. Its own record lists a doubt.", "r²SCAN+rVV10": 2.21, "HSE06-D3(BJ)": 1.92, "rev-vdW-DF2": 1.99, "ωB97M-V": 2.11}, {"member": "fluorinated β-Ga₂O₃(010), with 11.6 F per nm²", "note": "[surface] + H₂ → [Ga with 1 H] + HF. With 1 H, 2 of the surface's own F have gone to new sites, and that state's energy includes this, on which the methods can differ much. By a learned potential, the surface with 1 H on its Ga atom and 1 F fewer is metastable by about 0.5 eV. The whole face can rebuild to a lower form.", "r²SCAN+rVV10": 0.9, "HSE06-D3(BJ)": 0.49, "rev-vdW-DF2": 0.6, "RPBE": 0.16, "ωB97M-V": 0.82}, {"member": "α-AlF₃(01-12) at its fivefold site", "note": "[surface] + H₂ → [Al with 1 H] + HF. By a learned potential, the surface with 1 H on its Al atom and 1 F fewer is metastable by about 0.5 eV.", "r²SCAN+rVV10": 2.39, "HSE06-D3(BJ)": 2.1, "rev-vdW-DF2": 2.15, "RPBE": 1.84, "ωB97M-V": 2.28}, {"member": "α-AlF₃(01-12) at its sixfold site", "note": "[surface] + H₂ → [Al with 1 H] + HF.", "r²SCAN+rVV10": 1.97, "HSE06-D3(BJ)": 1.76, "rev-vdW-DF2": 1.81, "RPBE": 1.67, "ωB97M-V": 1.85}, {"member": "α-AlF₃(01-12) with one added AlF₃ unit", "note": "[surface] + H₂ → [Al with 1 H] + HF.", "r²SCAN+rVV10": 1.75, "HSE06-D3(BJ)": 1.55, "rev-vdW-DF2": 1.61, "RPBE": 1.48, "ωB97M-V": 1.63}, {"member": "α-AlF₃(11-20)", "note": "[surface] + H₂ → [Al with 1 H] + HF.", "r²SCAN+rVV10": 1.78, "HSE06-D3(BJ)": 1.56, "rev-vdW-DF2": 1.63, "RPBE": 1.5, "ωB97M-V": 1.64}, {"member": "α-cristobalite SiO₂(101) with 4.9 F per nm²", "note": "[surface] + H₂ → [Si with 1 H] + HF.", "r²SCAN+rVV10": 1.46, "HSE06-D3(BJ)": 1.27, "rev-vdW-DF2": 1.31, "RPBE": 1.16, "ωB97M-V": 1.36}, {"member": "β-PbF₂(111)", "note": "[surface] + H₂ → [Pb with 1 H] + HF. With 1 H, 1 H lies under the surface, and no way there was calculated. So that state's energy isn't that of binding on top. With 1 H, 1 of the surface's own F has gone to a new site, and that state's energy includes this, on which the methods can differ much. With a first anionic ligand this site rebuilds locally, which in three cases gained only 0.1 to 0.2 eV in r²SCAN+rVV10. The other methods probably differ mostly over that, and not over the exchange. The vacancy rebuilds likewise. The whole face can rebuild to a lower form. Its own record lists a doubt.", "r²SCAN+rVV10": 1.54, "HSE06-D3(BJ)": 1.59, "rev-vdW-DF2": 2.02, "RPBE": 2.36}, {"member": "β-Si₃N₄(0001) with 6.0 F and 6.0 NH per nm²", "note": "[surface] + H₂ → [Si with 1 H] + HF. Its own record lists a doubt.", "r²SCAN+rVV10": 1.59, "HSE06-D3(BJ)": 1.37, "rev-vdW-DF2": 1.44, "RPBE": 1.26, "ωB97M-V": 1.49}, {"member": "β-ZrF₄(-111)", "note": "[surface] + H₂ → [Zr with 1 H] + HF. With 1 H, 1 H lies under the surface, and no way there was calculated. So that state's energy isn't that of binding on top. With 1 H, the Zr atom has moved 3.0 Å from its site.", "r²SCAN+rVV10": 2.31, "HSE06-D3(BJ)": 2.07, "rev-vdW-DF2": 2.18, "RPBE": 2.05, "ωB97M-V": 2.35}, {"member": "β-ZrF₄(100)", "note": "[surface] + H₂ → [Zr with 1 H] + HF. With 1 H, 1 H lies under the surface, and no way there was calculated. So that state's energy isn't that of binding on top.", "r²SCAN+rVV10": 2.3, "HSE06-D3(BJ)": 2.03, "rev-vdW-DF2": 2.13, "RPBE": 1.85, "ωB97M-V": 2.23}, {"member": "β-ZrF₄(100) with one added ZrF₄ unit", "note": "[surface] + H₂ → [Zr with 1 H] + HF. It starts from a rebuilt surface, 0.06 eV below the prepared one in r²SCAN+rVV10, in which the Zr atom has 6 F as neighbours. HSE06-D3(BJ), rev-vdW-DF2 and above all RPBE put the prepared surface below the rebuilt one, which shifts their values wherever only one side is rebuilt. With 1 H, 1 H lies under the surface, and no way there was calculated. So that state's energy isn't that of binding on top.", "r²SCAN+rVV10": 2.11, "HSE06-D3(BJ)": 1.78, "rev-vdW-DF2": 1.95, "ωB97M-V": 2.06}]}, {"quantity": "the energy for the atom to leave with its ligands, in eV", "methods_and_checks": ["A model of a step in thermal atomic layer etching. Materials and reagents are varied systematically, so this pair needn't be a known or workable etch. Each value is the energy of its equation's right side less the left, so a large positive one is a very unfavourable step. What isn't in square brackets is a gas. Each gas is the one written molecule, though some would condense or form dimers, as those of Al and Ga do strongly. Plane-wave PAW DFT, with no zero-point terms. Learned potentials proposed the structures, r²SCAN+rVV10 converged them, and any other method is a single point on those. RPBE has no dispersion term, so can put a state that dispersion binds, as it does a large adsorbed molecule, far too high. This sort missed our check against the temperatures at which chlorosilanes and TiCl₄ begin to etch fluoride powders, which tests only an order. Over 17 cases, the energy of an atom's whole removal from one flat face in r²SCAN+rVV10 put 28 of 38 like pairs (74%) in the measured order, where the mark was 75% and chance gives 50%. Those cases rest on seven slabs, and no other ligand or sort of surface was tested. With two or more ligands on the atom, one search alone can miss a far lower form. "], "members": [{"member": "BaF₂(111)", "note": "[Ba with 1 H] → [vacancy] + BaHF.", "r²SCAN+rVV10": 5.87, "HSE06-D3(BJ)": 5.8, "rev-vdW-DF2": 5.41, "RPBE": 4.26, "ωB97M-V": 6.08}, {"member": "CaF₂(111)", "note": "[Ca with 1 H] → [vacancy] + CaHF.", "r²SCAN+rVV10": 6.3, "HSE06-D3(BJ)": 6.23, "rev-vdW-DF2": 5.7, "RPBE": 4.6, "ωB97M-V": 6.35}, {"member": "CdF₂(111)", "note": "[Cd with 1 H] → [vacancy] + CdHF. By a learned potential, the surface with 1 H on its Cd atom and 1 F fewer is metastable by about 3.0 eV.", "r²SCAN+rVV10": 3.25, "HSE06-D3(BJ)": 2.81, "ωB97M-V": 3.17}, {"member": "GaF₃(01-12) at its fivefold site", "note": "[Ga with 1 H] → [vacancy] + GaHF₂. By a learned potential, the surface with 1 H on its Ga atom and 1 F fewer is metastable by about 2.8 eV. In r²SCAN+rVV10 the vacancy can heal by 1.1 eV.", "r²SCAN+rVV10": 3.69, "HSE06-D3(BJ)": 3.3, "rev-vdW-DF2": 2.89, "RPBE": 1.65, "ωB97M-V": 3.47}, {"member": "HfF₄(-111)", "note": "[Hf with 1 H] → [vacancy] + HfHF₃. With 1 H, 1 H lies under the surface, and no way there was calculated. So that state's energy isn't that of binding on top. This slab ends otherwise than ZrF₄'s of the same face, with two terminal F on the site for one, so their difference isn't the element's.", "r²SCAN+rVV10": 3.0, "HSE06-D3(BJ)": 2.91, "rev-vdW-DF2": 2.49, "RPBE": 1.46, "ωB97M-V": 2.92}, {"member": "HfF₄(100)", "note": "[Hf with 1 H] → [vacancy] + HfHF₃.", "r²SCAN+rVV10": 3.52, "HSE06-D3(BJ)": 3.14, "rev-vdW-DF2": 2.59, "ωB97M-V": 3.55}, {"member": "HfF₄(100) with one added HfF₄ unit", "note": "[Hf with 1 H] → [vacancy] + HfHF₃. It starts from a rebuilt surface, 0.09 eV below the prepared one in r²SCAN+rVV10, in which the Hf atom has 6 F as neighbours. HSE06-D3(BJ), rev-vdW-DF2 and above all RPBE put the prepared surface below the rebuilt one, which shifts their values wherever only one side is rebuilt. With 1 H, 1 H lies under the surface, and no way there was calculated. So that state's energy isn't that of binding on top.", "r²SCAN+rVV10": 2.27, "HSE06-D3(BJ)": 1.77, "rev-vdW-DF2": 1.41, "RPBE": -0.48, "ωB97M-V": 2.21}, {"member": "InF₃(01-12)", "note": "[In with 1 H] → [vacancy] + InHF₂. With 1 H, 1 H lies under the surface, and no way there was calculated. So that state's energy isn't that of binding on top. By a learned potential, the surface with 1 H on its In atom and 1 F fewer is metastable by about 1.4 eV.", "r²SCAN+rVV10": 3.68, "HSE06-D3(BJ)": 3.38, "rev-vdW-DF2": 2.89, "RPBE": 1.79, "ωB97M-V": 3.48}, {"member": "LaF₃(0001)", "note": "[La with 1 H] → [vacancy] + LaHF₂. With 1 H, 1 H lies under the surface, and no way there was calculated. So that state's energy isn't that of binding on top.", "r²SCAN+rVV10": 6.51, "HSE06-D3(BJ)": 6.2, "rev-vdW-DF2": 5.65, "RPBE": 3.64, "ωB97M-V": 6.65}, {"member": "LiF(100)", "note": "[Li with 1 H] → [vacancy] + LiH.", "r²SCAN+rVV10": 3.63, "HSE06-D3(BJ)": 3.8, "rev-vdW-DF2": 3.36, "RPBE": 2.95, "ωB97M-V": 3.57}, {"member": "MgF₂(110)", "note": "[Mg with 1 H] → [vacancy] + MgHF. By a learned potential, the surface with 1 H on its Mg atom and 1 F fewer is metastable by about 0.3 eV. In r²SCAN+rVV10 the vacancy can heal by 1.0 eV.", "r²SCAN+rVV10": 5.28, "HSE06-D3(BJ)": 5.11, "rev-vdW-DF2": 4.6, "RPBE": 3.74, "ωB97M-V": 5.04}, {"member": "NiF₂(110)", "note": "[Ni with 1 H] → [vacancy] + NiHF. With 1 H, 1 H lies under the surface, and no way there was calculated. So that state's energy isn't that of binding on top. In r²SCAN+rVV10 the vacancy can heal by 0.9 eV. HSE06-D3(BJ) and rev-vdW-DF2 are less sure here. Its own record lists a doubt.", "r²SCAN+rVV10": 5.38, "HSE06-D3(BJ)": 4.86, "rev-vdW-DF2": 4.55, "RPBE": 3.19, "ωB97M-V": 5.12}, {"member": "SnF₄(001)", "note": "[Sn with 1 H] → [vacancy] + SnHF₃. By a learned potential, the surface with 1 H on its Sn atom and 1 F fewer is metastable by about 0.7 eV.", "r²SCAN+rVV10": 4.5, "HSE06-D3(BJ)": 4.04, "rev-vdW-DF2": 3.27, "RPBE": 1.47, "ωB97M-V": 4.27}, {"member": "SrF₂(111)", "note": "[Sr with 1 H] → [vacancy] + SrHF.", "r²SCAN+rVV10": 6.55, "HSE06-D3(BJ)": 6.45, "rev-vdW-DF2": 5.99, "RPBE": 4.89, "ωB97M-V": 6.61}, {"member": "YF₃(010)", "note": "[Y with 1 H] → [vacancy] + YHF₂.", "r²SCAN+rVV10": 6.47, "HSE06-D3(BJ)": 5.95, "rev-vdW-DF2": 5.57, "RPBE": 3.61, "ωB97M-V": 6.55}, {"member": "ZnF₂(110)", "note": "[Zn with 1 H] → [vacancy] + ZnHF. With 1 H, 1 H lies under the surface, and no way there was calculated. So that state's energy isn't that of binding on top. By a learned potential, the surface with 1 H on its Zn atom and 1 F fewer is metastable by about 1.6 eV. In r²SCAN+rVV10 the vacancy can heal by 0.7 eV.", "r²SCAN+rVV10": 2.9, "HSE06-D3(BJ)": 2.59, "rev-vdW-DF2": 2.15, "RPBE": 1.05, "ωB97M-V": 2.7}, {"member": "amorphous AlF₃", "note": "[Al with 1 H] → [vacancy] + AlHF₂. Its own record lists a doubt.", "r²SCAN+rVV10": 4.2, "HSE06-D3(BJ)": 3.76, "rev-vdW-DF2": 3.54, "ωB97M-V": 4.02}, {"member": "amorphous AlOF", "note": "[Al with 1 H] → [vacancy] + AlHF₂. It starts from a rebuilt surface, 0.21 eV below the prepared one in r²SCAN+rVV10, in which the Al atom has 4 F and 2 O as neighbours. An O and an F have also traded sites about 5 Å from that atom, which gives 0.05 eV of that gain. Around the vacancy, 1 of the surface's own O has changed site. That state's energy includes this, on which the methods can differ much. In r²SCAN+rVV10 the vacancy can heal by 0.8 eV. Its own record lists a doubt.", "r²SCAN+rVV10": 5.22, "HSE06-D3(BJ)": 4.94, "rev-vdW-DF2": 4.31, "RPBE": 2.59, "ωB97M-V": 5.09}, {"member": "amorphous Al₂O₃ with 7.2 F per nm²", "note": "[Al with 1 H] → [vacancy] + AlHF₂. The whole face can rebuild to a lower form. Its own record lists a doubt.", "r²SCAN+rVV10": 3.13, "HSE06-D3(BJ)": 3.03, "rev-vdW-DF2": 2.59, "RPBE": 1.61, "ωB97M-V": 2.97}, {"member": "amorphous HfF₄", "note": "[Hf with 1 H] → [vacancy] + HfHF₃. With 1 H, 1 H lies under the surface, and no way there was calculated. So that state's energy isn't that of binding on top. Its own record lists a doubt.", "r²SCAN+rVV10": 3.17, "HSE06-D3(BJ)": 2.99, "rev-vdW-DF2": 2.5, "RPBE": 1.16, "ωB97M-V": 3.15}, {"member": "amorphous HfOF₂", "note": "[Hf with 1 H] → [vacancy] + HfHF₃. It starts from a rebuilt surface, 0.24 eV below the prepared one in r²SCAN+rVV10, in which the Hf atom has moved 2.1 Å and has 6 F and 1 O as neighbours. Its own record lists a doubt.", "r²SCAN+rVV10": 3.35, "HSE06-D3(BJ)": 2.91, "rev-vdW-DF2": 2.51, "ωB97M-V": 3.38}, {"member": "amorphous HfO₂ with 6.7 F per nm²", "note": "[Hf with 1 H] → [vacancy] + HfHF₃. It starts from a rebuilt surface, 0.21 eV below the prepared one in r²SCAN+rVV10, in which the Hf atom has 5 F and 1 O as neighbours. An O and an F beside that atom have traded sites. With 1 H, 1 H lies under the surface, and no way there was calculated. So that state's energy isn't that of binding on top. Around the vacancy, 1 of the surface's own O has changed site. That state's energy includes this, on which the methods can differ much. The whole face can rebuild to a lower form. Its own record lists a doubt.", "r²SCAN+rVV10": 4.46, "HSE06-D3(BJ)": 4.32, "rev-vdW-DF2": 3.67, "RPBE": 2.23, "ωB97M-V": 4.54}, {"member": "amorphous ZrF₄", "note": "[Zr with 1 H] → [vacancy] + ZrHF₃. With 1 H, 1 H lies under the surface, and no way there was calculated. So that state's energy isn't that of binding on top. Its own record lists a doubt.", "r²SCAN+rVV10": 3.2, "HSE06-D3(BJ)": 2.95, "rev-vdW-DF2": 2.55, "RPBE": 1.13, "ωB97M-V": 3.1}, {"member": "fluorinated anatase TiO₂(101), with 10.3 F per nm²", "note": "[Ti with 1 H] → [vacancy] + TiHF₃. Around the vacancy, 1 of the surface's own O has changed site. That state's energy includes this, on which the methods can differ much. By a learned potential, the surface with 1 H on its Ti atom and 1 F fewer is metastable by about 1.7 eV.", "r²SCAN+rVV10": 3.66, "HSE06-D3(BJ)": 3.74, "rev-vdW-DF2": 3.03, "RPBE": 1.5, "ωB97M-V": 3.5}, {"member": "fluorinated bixbyite In₂O₃(111), with 3.4 F per nm²", "note": "[In with 1 H] → [vacancy] + InHF₂. By a learned potential, the surface with 1 H on its In atom and 1 F fewer is metastable by about 2.0 eV.", "r²SCAN+rVV10": 5.07, "HSE06-D3(BJ)": 4.7, "rev-vdW-DF2": 4.12, "RPBE": 2.65, "ωB97M-V": 5.04}, {"member": "fluorinated bixbyite Y₂O₃(111), with 3.1 F per nm²", "note": "[Y with 1 H] → [vacancy] + YHF₂.", "r²SCAN+rVV10": 8.49, "HSE06-D3(BJ)": 8.3, "rev-vdW-DF2": 7.65, "RPBE": 5.93, "ωB97M-V": 8.75}, {"member": "fluorinated monoclinic HfO₂(-111), with 18.3 F per nm²", "note": "[Hf with 1 H] → [vacancy] + HfHF₃. It starts from a rebuilt surface, 1.19 eV below the prepared one in r²SCAN+rVV10, in which the Hf atom has already come out onto the surface, 6.3 Å from its site, and has 6 F as neighbours. An O and an F have also traded sites 8 Å from that atom, which gives 0.2 eV of that gain. With 1 H, 1 of the surface's own O has changed site. That state's energy includes this, on which the methods can differ much. With 1 H, the Hf atom has moved 6.5 Å from its place in the rebuilt surface. The whole face can rebuild to a lower form. Its own record lists a doubt.", "r²SCAN+rVV10": 2.78, "HSE06-D3(BJ)": 2.46, "rev-vdW-DF2": 1.96, "RPBE": -0.02, "ωB97M-V": 2.8}, {"member": "fluorinated monoclinic ZrO₂(-111), with 18.0 F per nm²", "note": "[Zr with 1 H] → [vacancy] + ZrHF₃. It starts from a rebuilt surface, 0.85 eV below the prepared one in r²SCAN+rVV10, in which the Zr atom has already come out onto the surface, 6.4 Å from its site, and has 6 F as neighbours. An O and an F have also traded sites 8 Å from that atom, which gives 0.2 eV of that gain. With 1 H, 1 of the surface's own O has changed site. That state's energy includes this, on which the methods can differ much. With 1 H, the Zr atom has sunk back towards the slab, which undoes part of the rebuilding. The whole face can rebuild to a lower form. Its own record lists a doubt.", "r²SCAN+rVV10": 3.01, "HSE06-D3(BJ)": 2.67, "rev-vdW-DF2": 2.08, "RPBE": -0.6, "ωB97M-V": 2.93}, {"member": "fluorinated rutile SnO₂(110), with 9.3 F per nm²", "note": "[Sn with 1 H] → [vacancy] + SnHF₃. By a learned potential, the surface with 1 H on its Sn atom and 1 F fewer is metastable by about 1.9 eV. Its own record lists a doubt.", "r²SCAN+rVV10": 5.6, "HSE06-D3(BJ)": 5.44, "rev-vdW-DF2": 4.43, "RPBE": 2.46, "ωB97M-V": 5.65}, {"member": "fluorinated wurtzite ZnO(10-10), with 11.9 F per nm²", "note": "[Zn with 1 H] → [vacancy] + ZnHF. With 1 H, 1 of the surface's own O has changed site. That state's energy includes this, on which the methods can differ much. With 1 H, the Zn atom has moved 4.3 Å from its site, and is already partly removed. Around the vacancy, 1 of the surface's own O has changed site. That state's energy includes this, on which the methods can differ much. By a learned potential, the surface with 1 H on its Zn atom and 1 F fewer is metastable by about 0.7 eV. The whole face can rebuild to a lower form.", "r²SCAN+rVV10": 2.17, "HSE06-D3(BJ)": 2.05, "rev-vdW-DF2": 1.66, "RPBE": 1.09, "ωB97M-V": 2.02}, {"member": "fluorinated α-Al₂O₃(0001), with 10.2 F per nm²", "note": "[Al with 1 H] → [vacancy] + AlHF₂. It starts from a rebuilt surface, 0.97 eV below the prepared one in r²SCAN+rVV10, in which the Al atom has moved 5.5 Å and has 3 F and 3 O as neighbours. With 1 H, 1 of the surface's own F has gone to a new site, and that state's energy includes this, on which the methods can differ much. By a learned potential, the surface with 1 H on its Al atom and 1 F fewer is metastable by about 0.2 eV. Its own record lists a doubt.", "r²SCAN+rVV10": 3.92, "HSE06-D3(BJ)": 3.87, "rev-vdW-DF2": 3.48, "RPBE": 2.75, "ωB97M-V": 3.77}, {"member": "fluorinated α-Al₂O₃(0001), with 15.3 F per nm²", "note": "[Al with 1 H] → [vacancy] + AlHF₂. Its own record lists a doubt.", "r²SCAN+rVV10": 4.27, "HSE06-D3(BJ)": 4.12, "rev-vdW-DF2": 3.53, "RPBE": 2.19, "ωB97M-V": 4.07}, {"member": "fluorinated β-Ga₂O₃(010), with 11.6 F per nm²", "note": "[Ga with 1 H] → [vacancy] + GaHF₂. With 1 H, 2 of the surface's own F have gone to new sites, and that state's energy includes this, on which the methods can differ much. By a learned potential, the surface with 1 H on its Ga atom and 1 F fewer is metastable by about 0.5 eV. In r²SCAN+rVV10 the vacancy can heal by 1.2 eV. The whole face can rebuild to a lower form.", "r²SCAN+rVV10": 4.39, "HSE06-D3(BJ)": 4.05, "rev-vdW-DF2": 3.64, "RPBE": 2.27, "ωB97M-V": 4.3}, {"member": "α-AlF₃(01-12) at its fivefold site", "note": "[Al with 1 H] → [vacancy] + AlHF₂. By a learned potential, the surface with 1 H on its Al atom and 1 F fewer is metastable by about 0.5 eV. In r²SCAN+rVV10 the vacancy can heal by 0.7 eV.", "r²SCAN+rVV10": 4.93, "HSE06-D3(BJ)": 4.57, "rev-vdW-DF2": 4.13, "RPBE": 2.82, "ωB97M-V": 4.69}, {"member": "α-AlF₃(01-12) at its sixfold site", "note": "[Al with 1 H] → [vacancy] + AlHF₂. In r²SCAN+rVV10 the vacancy can heal by 0.8 eV.", "r²SCAN+rVV10": 5.41, "HSE06-D3(BJ)": 4.98, "rev-vdW-DF2": 4.52, "RPBE": 3.08, "ωB97M-V": 5.18}, {"member": "α-AlF₃(01-12) with one added AlF₃ unit", "note": "[Al with 1 H] → [vacancy] + AlHF₂.", "r²SCAN+rVV10": 3.38, "HSE06-D3(BJ)": 3.08, "rev-vdW-DF2": 2.76, "RPBE": 1.76, "ωB97M-V": 3.2}, {"member": "α-AlF₃(11-20)", "note": "[Al with 1 H] → [vacancy] + AlHF₂. In r²SCAN+rVV10 the vacancy can heal by 0.9 eV.", "r²SCAN+rVV10": 4.13, "HSE06-D3(BJ)": 3.79, "rev-vdW-DF2": 3.41, "RPBE": 2.16, "ωB97M-V": 3.92}, {"member": "β-PbF₂(111)", "note": "[Pb with 1 H] → [vacancy] + PbHF. With 1 H, 1 H lies under the surface, and no way there was calculated. So that state's energy isn't that of binding on top. With 1 H, 1 of the surface's own F has gone to a new site, and that state's energy includes this, on which the methods can differ much. With a first anionic ligand this site rebuilds locally, which in three cases gained only 0.1 to 0.2 eV in r²SCAN+rVV10. The other methods probably differ mostly over that, and not over the exchange. The vacancy rebuilds likewise. The whole face can rebuild to a lower form. Its own record lists a doubt.", "r²SCAN+rVV10": 2.56, "HSE06-D3(BJ)": 2.66, "rev-vdW-DF2": 2.55, "RPBE": 1.76, "ωB97M-V": 2.48}, {"member": "β-ZrF₄(-111)", "note": "[Zr with 1 H] → [vacancy] + ZrHF₃. With 1 H, 1 H lies under the surface, and no way there was calculated. So that state's energy isn't that of binding on top. With 1 H, the Zr atom has moved 3.0 Å from its site.", "r²SCAN+rVV10": 2.68, "HSE06-D3(BJ)": 2.4, "rev-vdW-DF2": 2.04, "ωB97M-V": 2.51}, {"member": "β-ZrF₄(100)", "note": "[Zr with 1 H] → [vacancy] + ZrHF₃. With 1 H, 1 H lies under the surface, and no way there was calculated. So that state's energy isn't that of binding on top.", "r²SCAN+rVV10": 3.4, "HSE06-D3(BJ)": 3.13, "rev-vdW-DF2": 2.64, "RPBE": 0.9, "ωB97M-V": 3.38}, {"member": "β-ZrF₄(100) with one added ZrF₄ unit", "note": "[Zr with 1 H] → [vacancy] + ZrHF₃. It starts from a rebuilt surface, 0.06 eV below the prepared one in r²SCAN+rVV10, in which the Zr atom has 6 F as neighbours. HSE06-D3(BJ), rev-vdW-DF2 and above all RPBE put the prepared surface below the rebuilt one, which shifts their values wherever only one side is rebuilt. With 1 H, 1 H lies under the surface, and no way there was calculated. So that state's energy isn't that of binding on top.", "r²SCAN+rVV10": 2.24, "HSE06-D3(BJ)": 1.82, "rev-vdW-DF2": 1.46, "ωB97M-V": 2.17}]}, {"quantity": "the energy of the whole removal from this site, in eV", "methods_and_checks": ["A model of a step in thermal atomic layer etching. Materials and reagents are varied systematically, so this pair needn't be a known or workable etch. Each value is the energy of its equation's right side less the left, so a large positive one is a very unfavourable step. What isn't in square brackets is a gas. Each gas is the one written molecule, though some would condense or form dimers, as those of Al and Ga do strongly. Plane-wave PAW DFT, with no zero-point terms. Learned potentials proposed the structures, r²SCAN+rVV10 converged them, and any other method is a single point on those. RPBE has no dispersion term, so can put a state that dispersion binds, as it does a large adsorbed molecule, far too high. This sort missed our check against the temperatures at which chlorosilanes and TiCl₄ begin to etch fluoride powders, which tests only an order. Over 17 cases, the energy of an atom's whole removal from one flat face in r²SCAN+rVV10 put 28 of 38 like pairs (74%) in the measured order, where the mark was 75% and chance gives 50%. Those cases rest on seven slabs, and no other ligand or sort of surface was tested. With two or more ligands on the atom, one search alone can miss a far lower form. "], "members": [{"member": "BaF₂(111)", "note": "[surface] + H₂ → [vacancy] + BaHF + HF.", "r²SCAN+rVV10": 8.38, "HSE06-D3(BJ)": 8.09, "rev-vdW-DF2": 7.86, "RPBE": 6.57, "ωB97M-V": 8.46}, {"member": "CaF₂(111)", "note": "[surface] + H₂ → [vacancy] + CaHF + HF.", "r²SCAN+rVV10": 8.83, "HSE06-D3(BJ)": 8.55, "rev-vdW-DF2": 8.15, "RPBE": 6.9, "ωB97M-V": 8.76}, {"member": "CdF₂(111)", "note": "[surface] + H₂ → [vacancy] + CdHF + HF.", "r²SCAN+rVV10": 4.74, "HSE06-D3(BJ)": 4.03, "rev-vdW-DF2": 3.72, "RPBE": 2.34, "ωB97M-V": 4.61}, {"member": "GaF₃(01-12) at its fivefold site", "note": "[surface] + H₂ → [vacancy] + GaHF₂ + HF. In r²SCAN+rVV10 the vacancy can heal by 1.1 eV.", "r²SCAN+rVV10": 5.07, "HSE06-D3(BJ)": 4.42, "rev-vdW-DF2": 3.99, "RPBE": 2.5, "ωB97M-V": 4.76}, {"member": "HfF₄(-111)", "note": "[surface] + H₂ → [vacancy] + HfHF₃ + HF. This slab ends otherwise than ZrF₄'s of the same face, with two terminal F on the site for one, so their difference isn't the element's.", "r²SCAN+rVV10": 5.12, "HSE06-D3(BJ)": 4.75, "rev-vdW-DF2": 4.43, "RPBE": 3.15, "ωB97M-V": 4.95}, {"member": "HfF₄(100)", "note": "[surface] + H₂ → [vacancy] + HfHF₃ + HF.", "r²SCAN+rVV10": 5.8, "HSE06-D3(BJ)": 5.18, "rev-vdW-DF2": 4.77, "RPBE": 2.79, "ωB97M-V": 5.69}, {"member": "HfF₄(100) with one added HfF₄ unit", "note": "[surface] + H₂ → [vacancy] + HfHF₃ + HF. It starts from a rebuilt surface, 0.09 eV below the prepared one in r²SCAN+rVV10, in which the Hf atom has 6 F as neighbours. HSE06-D3(BJ), rev-vdW-DF2 and above all RPBE put the prepared surface below the rebuilt one, which shifts their values wherever only one side is rebuilt.", "r²SCAN+rVV10": 4.37, "HSE06-D3(BJ)": 3.56, "rev-vdW-DF2": 3.35, "ωB97M-V": 4.27}, {"member": "InF₃(01-12)", "note": "[surface] + H₂ → [vacancy] + InHF₂ + HF.", "r²SCAN+rVV10": 4.94, "HSE06-D3(BJ)": 4.32, "rev-vdW-DF2": 3.88, "RPBE": 2.53, "ωB97M-V": 4.64}, {"member": "LaF₃(0001)", "note": "[surface] + H₂ → [vacancy] + LaHF₂ + HF.", "r²SCAN+rVV10": 8.81, "HSE06-D3(BJ)": 8.2, "rev-vdW-DF2": 7.81, "RPBE": 5.44, "ωB97M-V": 8.9}, {"member": "LiF(100)", "note": "[surface] + H₂ → [vacancy] + LiH + HF.", "r²SCAN+rVV10": 6.3, "HSE06-D3(BJ)": 6.24, "rev-vdW-DF2": 5.92, "RPBE": 5.33, "ωB97M-V": 6.09}, {"member": "MgF₂(110)", "note": "[surface] + H₂ → [vacancy] + MgHF + HF. In r²SCAN+rVV10 the vacancy can heal by 1.0 eV.", "r²SCAN+rVV10": 7.88, "HSE06-D3(BJ)": 7.46, "rev-vdW-DF2": 7.02, "RPBE": 5.91, "ωB97M-V": 7.5}, {"member": "NiF₂(110)", "note": "[surface] + H₂ → [vacancy] + NiHF + HF. In r²SCAN+rVV10 the vacancy can heal by 0.9 eV. HSE06-D3(BJ) and rev-vdW-DF2 are less sure here. Its own record lists a doubt.", "r²SCAN+rVV10": 6.51, "HSE06-D3(BJ)": 5.87, "rev-vdW-DF2": 5.09, "RPBE": 3.61, "ωB97M-V": 6.32}, {"member": "SnF₄(001)", "note": "[surface] + H₂ → [vacancy] + SnHF₃ + HF.", "r²SCAN+rVV10": 4.7, "HSE06-D3(BJ)": 3.98, "rev-vdW-DF2": 3.35, "RPBE": 1.51, "ωB97M-V": 4.29}, {"member": "SrF₂(111)", "note": "[surface] + H₂ → [vacancy] + SrHF + HF.", "r²SCAN+rVV10": 9.07, "HSE06-D3(BJ)": 8.75, "rev-vdW-DF2": 8.43, "RPBE": 7.19, "ωB97M-V": 9.0}, {"member": "YF₃(010)", "note": "[surface] + H₂ → [vacancy] + YHF₂ + HF.", "r²SCAN+rVV10": 8.97, "HSE06-D3(BJ)": 8.21, "rev-vdW-DF2": 7.96, "RPBE": 5.79, "ωB97M-V": 8.94}, {"member": "ZnF₂(110)", "note": "[surface] + H₂ → [vacancy] + ZnHF + HF. In r²SCAN+rVV10 the vacancy can heal by 0.7 eV.", "r²SCAN+rVV10": 4.28, "HSE06-D3(BJ)": 3.74, "rev-vdW-DF2": 3.31, "RPBE": 2.0, "ωB97M-V": 4.03}, {"member": "amorphous AlF₃", "note": "[surface] + H₂ → [vacancy] + AlHF₂ + HF. Its own record lists a doubt.", "r²SCAN+rVV10": 6.01, "HSE06-D3(BJ)": 5.37, "rev-vdW-DF2": 5.2, "RPBE": 3.86, "ωB97M-V": 5.71}, {"member": "amorphous AlOF", "note": "[surface] + H₂ → [vacancy] + AlHF₂ + HF. It starts from a rebuilt surface, 0.21 eV below the prepared one in r²SCAN+rVV10, in which the Al atom has 4 F and 2 O as neighbours. An O and an F have also traded sites about 5 Å from that atom, which gives 0.05 eV of that gain. Around the vacancy, 1 of the surface's own O has changed site. That state's energy includes this, on which the methods can differ much. In r²SCAN+rVV10 the vacancy can heal by 0.8 eV. Its own record lists a doubt.", "r²SCAN+rVV10": 7.19, "HSE06-D3(BJ)": 6.68, "rev-vdW-DF2": 6.11, "RPBE": 4.22, "ωB97M-V": 6.92}, {"member": "amorphous Al₂O₃ with 7.2 F per nm²", "note": "[surface] + H₂ → [vacancy] + AlHF₂ + HF. The whole face can rebuild to a lower form. Its own record lists a doubt.", "r²SCAN+rVV10": 4.95, "HSE06-D3(BJ)": 4.66, "rev-vdW-DF2": 4.28, "RPBE": 3.18, "ωB97M-V": 4.67}, {"member": "amorphous HfF₄", "note": "[surface] + H₂ → [vacancy] + HfHF₃ + HF. Its own record lists a doubt.", "r²SCAN+rVV10": 5.15, "HSE06-D3(BJ)": 4.68, "rev-vdW-DF2": 4.31, "RPBE": 2.7, "ωB97M-V": 5.05}, {"member": "amorphous HfOF₂", "note": "[surface] + H₂ → [vacancy] + HfHF₃ + HF. It starts from a rebuilt surface, 0.24 eV below the prepared one in r²SCAN+rVV10, in which the Hf atom has moved 2.1 Å and has 6 F and 1 O as neighbours. Its own record lists a doubt.", "r²SCAN+rVV10": 5.35, "HSE06-D3(BJ)": 4.6, "rev-vdW-DF2": 4.33, "ωB97M-V": 5.29}, {"member": "amorphous HfO₂ with 6.7 F per nm²", "note": "[surface] + H₂ → [vacancy] + HfHF₃ + HF. It starts from a rebuilt surface, 0.21 eV below the prepared one in r²SCAN+rVV10, in which the Hf atom has 5 F and 1 O as neighbours. An O and an F beside that atom have traded sites. Around the vacancy, 1 of the surface's own O has changed site. That state's energy includes this, on which the methods can differ much. The whole face can rebuild to a lower form. Its own record lists a doubt.", "r²SCAN+rVV10": 6.69, "HSE06-D3(BJ)": 6.22, "rev-vdW-DF2": 5.71, "RPBE": 3.96, "ωB97M-V": 6.66}, {"member": "amorphous ZrF₄", "note": "[surface] + H₂ → [vacancy] + ZrHF₃ + HF. Its own record lists a doubt.", "r²SCAN+rVV10": 5.23, "HSE06-D3(BJ)": 4.79, "rev-vdW-DF2": 4.59, "ωB97M-V": 5.09}, {"member": "fluorinated anatase TiO₂(101), with 10.3 F per nm²", "note": "[surface] + H₂ → [vacancy] + TiHF₃ + HF. Around the vacancy, 1 of the surface's own O has changed site. That state's energy includes this, on which the methods can differ much.", "r²SCAN+rVV10": 5.57, "HSE06-D3(BJ)": 5.35, "rev-vdW-DF2": 4.79, "RPBE": 3.03, "ωB97M-V": 5.29}, {"member": "fluorinated bixbyite In₂O₃(111), with 3.4 F per nm²", "note": "[surface] + H₂ → [vacancy] + InHF₂ + HF.", "r²SCAN+rVV10": 6.73, "HSE06-D3(BJ)": 6.09, "rev-vdW-DF2": 5.58, "RPBE": 3.91, "ωB97M-V": 6.65}, {"member": "fluorinated bixbyite Y₂O₃(111), with 3.1 F per nm²", "note": "[surface] + H₂ → [vacancy] + YHF₂ + HF.", "r²SCAN+rVV10": 10.97, "HSE06-D3(BJ)": 10.55, "rev-vdW-DF2": 10.03, "RPBE": 8.12, "ωB97M-V": 11.13}, {"member": "fluorinated monoclinic HfO₂(-111), with 18.3 F per nm²", "note": "[surface] + H₂ → [vacancy] + HfHF₃ + HF. It starts from a rebuilt surface, 1.19 eV below the prepared one in r²SCAN+rVV10, in which the Hf atom has already come out onto the surface, 6.3 Å from its site, and has 6 F as neighbours. An O and an F have also traded sites 8 Å from that atom, which gives 0.2 eV of that gain. The whole face can rebuild to a lower form. Its own record lists a doubt.", "r²SCAN+rVV10": 4.94, "HSE06-D3(BJ)": 4.54, "rev-vdW-DF2": 4.27, "RPBE": 3.01, "ωB97M-V": 4.87}, {"member": "fluorinated monoclinic ZrO₂(-111), with 18.0 F per nm²", "note": "[surface] + H₂ → [vacancy] + ZrHF₃ + HF. It starts from a rebuilt surface, 0.85 eV below the prepared one in r²SCAN+rVV10, in which the Zr atom has already come out onto the surface, 6.4 Å from its site, and has 6 F as neighbours. An O and an F have also traded sites 8 Å from that atom, which gives 0.2 eV of that gain. The whole face can rebuild to a lower form. Its own record lists a doubt.", "r²SCAN+rVV10": 4.91, "HSE06-D3(BJ)": 4.53, "rev-vdW-DF2": 4.3, "RPBE": 3.0, "ωB97M-V": 4.82}, {"member": "fluorinated rutile SnO₂(110), with 9.3 F per nm²", "note": "[surface] + H₂ → [vacancy] + SnHF₃ + HF. Its own record lists a doubt.", "r²SCAN+rVV10": 6.09, "HSE06-D3(BJ)": 5.67, "rev-vdW-DF2": 4.76, "RPBE": 2.71, "ωB97M-V": 5.98}, {"member": "fluorinated wurtzite ZnO(10-10), with 11.9 F per nm²", "note": "[surface] + H₂ → [vacancy] + ZnHF + HF. Around the vacancy, 1 of the surface's own O has changed site. That state's energy includes this, on which the methods can differ much. The whole face can rebuild to a lower form.", "r²SCAN+rVV10": 3.01, "HSE06-D3(BJ)": 2.74, "rev-vdW-DF2": 2.43, "RPBE": 1.58, "ωB97M-V": 2.86}, {"member": "fluorinated α-Al₂O₃(0001), with 10.2 F per nm²", "note": "[surface] + H₂ → [vacancy] + AlHF₂ + HF. It starts from a rebuilt surface, 0.97 eV below the prepared one in r²SCAN+rVV10, in which the Al atom has moved 5.5 Å and has 3 F and 3 O as neighbours. Its own record lists a doubt.", "r²SCAN+rVV10": 6.08, "HSE06-D3(BJ)": 5.73, "rev-vdW-DF2": 5.4, "RPBE": 4.29, "ωB97M-V": 5.81}, {"member": "fluorinated α-Al₂O₃(0001), with 15.3 F per nm²", "note": "[surface] + H₂ → [vacancy] + AlHF₂ + HF. Its own record lists a doubt.", "r²SCAN+rVV10": 6.48, "HSE06-D3(BJ)": 6.05, "rev-vdW-DF2": 5.52, "RPBE": 3.87, "ωB97M-V": 6.18}, {"member": "fluorinated β-Ga₂O₃(010), with 11.6 F per nm²", "note": "[surface] + H₂ → [vacancy] + GaHF₂ + HF. In r²SCAN+rVV10 the vacancy can heal by 1.2 eV. The whole face can rebuild to a lower form.", "r²SCAN+rVV10": 5.29, "HSE06-D3(BJ)": 4.54, "rev-vdW-DF2": 4.24, "RPBE": 2.43, "ωB97M-V": 5.12}, {"member": "α-AlF₃(01-12) at its fivefold site", "note": "[surface] + H₂ → [vacancy] + AlHF₂ + HF. In r²SCAN+rVV10 the vacancy can heal by 0.7 eV.", "r²SCAN+rVV10": 7.32, "HSE06-D3(BJ)": 6.67, "rev-vdW-DF2": 6.28, "RPBE": 4.66, "ωB97M-V": 6.97}, {"member": "α-AlF₃(01-12) at its sixfold site", "note": "[surface] + H₂ → [vacancy] + AlHF₂ + HF. In r²SCAN+rVV10 the vacancy can heal by 0.8 eV.", "r²SCAN+rVV10": 7.38, "HSE06-D3(BJ)": 6.74, "rev-vdW-DF2": 6.33, "RPBE": 4.75, "ωB97M-V": 7.03}, {"member": "α-AlF₃(01-12) with one added AlF₃ unit", "note": "[surface] + H₂ → [vacancy] + AlHF₂ + HF.", "r²SCAN+rVV10": 5.14, "HSE06-D3(BJ)": 4.63, "rev-vdW-DF2": 4.37, "RPBE": 3.24, "ωB97M-V": 4.83}, {"member": "α-AlF₃(11-20)", "note": "[surface] + H₂ → [vacancy] + AlHF₂ + HF. In r²SCAN+rVV10 the vacancy can heal by 0.9 eV.", "r²SCAN+rVV10": 5.9, "HSE06-D3(BJ)": 5.35, "rev-vdW-DF2": 5.04, "RPBE": 3.66, "ωB97M-V": 5.57}, {"member": "β-PbF₂(111)", "note": "[surface] + H₂ → [vacancy] + PbHF + HF. With a first anionic ligand this site rebuilds locally, which in three cases gained only 0.1 to 0.2 eV in r²SCAN+rVV10. The other methods probably differ mostly over that, and not over the exchange. The vacancy rebuilds likewise. The whole face can rebuild to a lower form. Its own record lists a doubt.", "r²SCAN+rVV10": 4.1, "HSE06-D3(BJ)": 4.25, "rev-vdW-DF2": 4.57, "RPBE": 4.12, "ωB97M-V": 4.0}, {"member": "β-ZrF₄(-111)", "note": "[surface] + H₂ → [vacancy] + ZrHF₃ + HF.", "r²SCAN+rVV10": 5.0, "HSE06-D3(BJ)": 4.48, "rev-vdW-DF2": 4.23, "RPBE": 2.63, "ωB97M-V": 4.86}, {"member": "β-ZrF₄(100)", "note": "[surface] + H₂ → [vacancy] + ZrHF₃ + HF.", "r²SCAN+rVV10": 5.7, "HSE06-D3(BJ)": 5.16, "rev-vdW-DF2": 4.77, "RPBE": 2.76, "ωB97M-V": 5.6}, {"member": "β-ZrF₄(100) with one added ZrF₄ unit", "note": "[surface] + H₂ → [vacancy] + ZrHF₃ + HF. It starts from a rebuilt surface, 0.06 eV below the prepared one in r²SCAN+rVV10, in which the Zr atom has 6 F as neighbours. HSE06-D3(BJ), rev-vdW-DF2 and above all RPBE put the prepared surface below the rebuilt one, which shifts their values wherever only one side is rebuilt.", "r²SCAN+rVV10": 4.35, "HSE06-D3(BJ)": 3.6, "rev-vdW-DF2": 3.41, "ωB97M-V": 4.23}]}, {"quantity": "the energy of the whole removal from the bulk crystal, in eV", "methods_and_checks": ["A model of a step in thermal atomic layer etching. Materials and reagents are varied systematically, so this pair needn't be a known or workable etch. Each value is the energy of its equation's right side less the left, so a large positive one is a very unfavourable step. What isn't in square brackets is a gas. Each gas is the one written molecule, though some would condense or form dimers, as those of Al and Ga do strongly. Plane-wave PAW DFT, with no zero-point terms. Learned potentials proposed the structures, r²SCAN+rVV10 converged them, and any other method is a single point on those. RPBE has no dispersion term, so can put a state that dispersion binds, as it does a large adsorbed molecule, far too high. This sort missed our check against the temperatures at which chlorosilanes and TiCl₄ begin to etch fluoride powders, which tests only an order. Over 17 cases, the energy of an atom's whole removal from one flat face in r²SCAN+rVV10 put 28 of 38 like pairs (74%) in the measured order, where the mark was 75% and chance gives 50%. Those cases rest on seven slabs, and no other ligand or sort of surface was tested. With two or more ligands on the atom, one search alone can miss a far lower form. "], "members": [{"member": "BaF₂(111)", "note": "[Ba's share of the crystal] + H₂ → BaHF + HF. It doesn't depend on the face.", "r²SCAN+rVV10": 6.44, "HSE06-D3(BJ)": 6.24, "rev-vdW-DF2": 6.04, "RPBE": 5.06, "ωB97M-V": 6.42}, {"member": "CaF₂(111)", "note": "[Ca's share of the crystal] + H₂ → CaHF + HF. It doesn't depend on the face.", "r²SCAN+rVV10": 6.9, "HSE06-D3(BJ)": 6.67, "rev-vdW-DF2": 6.36, "RPBE": 5.35, "ωB97M-V": 6.7}, {"member": "CdF₂(111)", "note": "[Cd's share of the crystal] + H₂ → CdHF + HF. It doesn't depend on the face.", "r²SCAN+rVV10": 3.27, "HSE06-D3(BJ)": 2.76, "rev-vdW-DF2": 2.46, "RPBE": 1.43, "ωB97M-V": 3.1}, {"member": "GaF₃(01-12) at its fivefold site", "note": "[Ga's share of the crystal] + H₂ → GaHF₂ + HF. It doesn't depend on the face.", "r²SCAN+rVV10": 3.24, "HSE06-D3(BJ)": 2.72, "RPBE": 1.36, "ωB97M-V": 2.97}, {"member": "HfF₄(-111)", "note": "[Hf's share of the crystal] + H₂ → HfHF₃ + HF. It doesn't depend on the face.", "r²SCAN+rVV10": 4.88, "HSE06-D3(BJ)": 4.34, "rev-vdW-DF2": 4.06, "ωB97M-V": 4.77}, {"member": "HfF₄(100)", "note": "[Hf's share of the crystal] + H₂ → HfHF₃ + HF. It doesn't depend on the face.", "r²SCAN+rVV10": 4.88, "HSE06-D3(BJ)": 4.34, "rev-vdW-DF2": 4.06, "ωB97M-V": 4.77}, {"member": "HfF₄(100) with one added HfF₄ unit", "note": "[Hf's share of the crystal] + H₂ → HfHF₃ + HF. It doesn't depend on the face.", "r²SCAN+rVV10": 4.88, "HSE06-D3(BJ)": 4.34, "rev-vdW-DF2": 4.06, "ωB97M-V": 4.77}, {"member": "InF₃(01-12)", "note": "[In's share of the crystal] + H₂ → InHF₂ + HF. It doesn't depend on the face.", "r²SCAN+rVV10": 3.75, "HSE06-D3(BJ)": 3.24, "rev-vdW-DF2": 2.97, "RPBE": 1.98, "ωB97M-V": 3.48}, {"member": "LaF₃(0001)", "note": "[La's share of the crystal] + H₂ → LaHF₂ + HF. It doesn't depend on the face.", "r²SCAN+rVV10": 7.08, "HSE06-D3(BJ)": 6.74, "rev-vdW-DF2": 6.42, "RPBE": 4.78, "ωB97M-V": 7.13}, {"member": "LiF(100)", "note": "[Li's share of the crystal] + H₂ → LiH + HF. It doesn't depend on the face.", "r²SCAN+rVV10": 5.14, "HSE06-D3(BJ)": 5.14, "rev-vdW-DF2": 4.86, "RPBE": 4.41, "ωB97M-V": 4.95}, {"member": "MgF₂(110)", "note": "[Mg's share of the crystal] + H₂ → MgHF + HF. It doesn't depend on the face.", "r²SCAN+rVV10": 6.04, "HSE06-D3(BJ)": 5.74, "rev-vdW-DF2": 5.41, "RPBE": 4.58, "ωB97M-V": 5.73}, {"member": "NiF₂(110)", "note": "[Ni's share of the crystal] + H₂ → NiHF + HF. It doesn't depend on the face. Its own record lists a doubt.", "r²SCAN+rVV10": 4.54, "HSE06-D3(BJ)": 4.05, "rev-vdW-DF2": 3.57, "RPBE": 2.52, "ωB97M-V": 4.33}, {"member": "SnF₄(001)", "note": "[Sn's share of the crystal] + H₂ → SnHF₃ + HF. It doesn't depend on the face.", "r²SCAN+rVV10": 2.26, "rev-vdW-DF2": 1.54, "RPBE": 0.34, "ωB97M-V": 1.96}, {"member": "SrF₂(111)", "note": "[Sr's share of the crystal] + H₂ → SrHF + HF. It doesn't depend on the face.", "r²SCAN+rVV10": 6.91, "HSE06-D3(BJ)": 6.68, "rev-vdW-DF2": 6.41, "RPBE": 5.43, "ωB97M-V": 6.76}, {"member": "YF₃(010)", "note": "[Y's share of the crystal] + H₂ → YHF₂ + HF. It doesn't depend on the face.", "r²SCAN+rVV10": 7.22, "HSE06-D3(BJ)": 6.74, "rev-vdW-DF2": 6.48, "RPBE": 4.9, "ωB97M-V": 7.11}, {"member": "ZnF₂(110)", "note": "[Zn's share of the crystal] + H₂ → ZnHF + HF. It doesn't depend on the face.", "r²SCAN+rVV10": 3.1, "HSE06-D3(BJ)": 2.73, "rev-vdW-DF2": 2.39, "RPBE": 1.45, "ωB97M-V": 2.9}, {"member": "α-AlF₃(01-12) at its fivefold site", "note": "[Al's share of the crystal] + H₂ → AlHF₂ + HF. It doesn't depend on the face.", "r²SCAN+rVV10": 5.05, "HSE06-D3(BJ)": 4.58, "rev-vdW-DF2": 4.35, "RPBE": 3.24, "ωB97M-V": 4.76}, {"member": "α-AlF₃(01-12) at its sixfold site", "note": "[Al's share of the crystal] + H₂ → AlHF₂ + HF. It doesn't depend on the face.", "r²SCAN+rVV10": 5.05, "HSE06-D3(BJ)": 4.58, "rev-vdW-DF2": 4.35, "RPBE": 3.24, "ωB97M-V": 4.76}, {"member": "α-AlF₃(01-12) with one added AlF₃ unit", "note": "[Al's share of the crystal] + H₂ → AlHF₂ + HF. It doesn't depend on the face.", "r²SCAN+rVV10": 5.05, "HSE06-D3(BJ)": 4.58, "rev-vdW-DF2": 4.35, "RPBE": 3.24, "ωB97M-V": 4.76}, {"member": "α-AlF₃(11-20)", "note": "[Al's share of the crystal] + H₂ → AlHF₂ + HF. It doesn't depend on the face.", "r²SCAN+rVV10": 5.05, "HSE06-D3(BJ)": 4.58, "rev-vdW-DF2": 4.35, "RPBE": 3.24, "ωB97M-V": 4.76}, {"member": "β-PbF₂(111)", "note": "[Pb's share of the crystal] + H₂ → PbHF + HF. It doesn't depend on the face. Its own record lists a doubt.", "r²SCAN+rVV10": 3.83, "HSE06-D3(BJ)": 3.51, "rev-vdW-DF2": 3.54, "RPBE": 2.59, "ωB97M-V": 3.63}, {"member": "β-ZrF₄(-111)", "note": "[Zr's share of the crystal] + H₂ → ZrHF₃ + HF. It doesn't depend on the face.", "r²SCAN+rVV10": 4.84, "HSE06-D3(BJ)": 4.35, "rev-vdW-DF2": 4.09, "RPBE": 2.48, "ωB97M-V": 4.73}, {"member": "β-ZrF₄(100)", "note": "[Zr's share of the crystal] + H₂ → ZrHF₃ + HF. It doesn't depend on the face.", "r²SCAN+rVV10": 4.84, "HSE06-D3(BJ)": 4.35, "rev-vdW-DF2": 4.09, "RPBE": 2.48, "ωB97M-V": 4.73}, {"member": "β-ZrF₄(100) with one added ZrF₄ unit", "note": "[Zr's share of the crystal] + H₂ → ZrHF₃ + HF. It doesn't depend on the face.", "r²SCAN+rVV10": 4.84, "HSE06-D3(BJ)": 4.35, "rev-vdW-DF2": 4.09, "RPBE": 2.48, "ωB97M-V": 4.73}]}, {"quantity": "the energy to take up the last ligand from another reagent, in eV", "methods_and_checks": ["A model of a step in thermal atomic layer etching. Materials and reagents are varied systematically, so this pair needn't be a known or workable etch. Each value is the energy of its equation's right side less the left, so a large positive one is a very unfavourable step. What isn't in square brackets is a gas. Each gas is the one written molecule, though some would condense or form dimers, as those of Al and Ga do strongly. Plane-wave PAW DFT, with no zero-point terms. Learned potentials proposed the structures, r²SCAN+rVV10 converged them, and any other method is a single point on those. RPBE has no dispersion term, so can put a state that dispersion binds, as it does a large adsorbed molecule, far too high. This sort missed our check against the temperatures at which chlorosilanes and TiCl₄ begin to etch fluoride powders, which tests only an order. Over 17 cases, the energy of an atom's whole removal from one flat face in r²SCAN+rVV10 put 28 of 38 like pairs (74%) in the measured order, where the mark was 75% and chance gives 50%. Those cases rest on seven slabs, and no other ligand or sort of surface was tested. With two or more ligands on the atom, one search alone can miss a far lower form. "], "members": [{"member": "BaF₂(111)", "note": "[surface] + SiH₄ → [Ba with 1 H] + SiH₃F.", "r²SCAN+rVV10": 1.35, "HSE06-D3(BJ)": 1.29, "rev-vdW-DF2": 1.35, "ωB97M-V": 1.28}, {"member": "CaF₂(111)", "note": "[surface] + SiH₄ → [Ca with 1 H] + SiH₃F.", "r²SCAN+rVV10": 1.38, "HSE06-D3(BJ)": 1.32, "rev-vdW-DF2": 1.36, "RPBE": 1.33, "ωB97M-V": 1.31}, {"member": "CdF₂(111)", "note": "[surface] + SiH₄ → [Cd with 1 H] + SiH₃F. By a learned potential, the surface with 1 H on its Cd atom and 1 F fewer is metastable by about 3.0 eV.", "r²SCAN+rVV10": 0.33, "HSE06-D3(BJ)": 0.22, "rev-vdW-DF2": 0.14, "RPBE": 0.13, "ωB97M-V": 0.34}, {"member": "GaF₃(01-12) at its fivefold site", "note": "[surface] + SiH₄ → [Ga with 1 H] + SiH₃F. By a learned potential, the surface with 1 H on its Ga atom and 1 F fewer is metastable by about 2.8 eV.", "r²SCAN+rVV10": 0.22, "HSE06-D3(BJ)": 0.12, "rev-vdW-DF2": 0.0, "RPBE": -0.12, "ωB97M-V": 0.19}, {"member": "GaN(0001), with three F for every four top Ga atoms", "note": "[surface] + SiH₄ → [Ga with 1 H] + SiH₃F. With 1 H, 8 of the surface's own F have gone to new sites, and that state's energy includes this, on which the methods can differ much. Its own record lists a doubt.", "r²SCAN+rVV10": -0.37, "HSE06-D3(BJ)": -0.49, "rev-vdW-DF2": -0.44, "RPBE": -0.55, "ωB97M-V": -0.42}, {"member": "HfF₄(-111)", "note": "[surface] + SiH₄ → [Hf with 1 H] + SiH₃F. With 1 H, 1 H lies under the surface, and no way there was calculated. So that state's energy isn't that of binding on top. This slab ends otherwise than ZrF₄'s of the same face, with two terminal F on the site for one, so their difference isn't the element's.", "r²SCAN+rVV10": 0.96, "ωB97M-V": 0.93}, {"member": "HfF₄(100)", "note": "[surface] + SiH₄ → [Hf with 1 H] + SiH₃F.", "r²SCAN+rVV10": 1.13, "HSE06-D3(BJ)": 1.04, "rev-vdW-DF2": 1.08, "RPBE": 1.05, "ωB97M-V": 1.03}, {"member": "HfF₄(100) with one added HfF₄ unit", "note": "[surface] + SiH₄ → [Hf with 1 H] + SiH₃F. It starts from a rebuilt surface, 0.09 eV below the prepared one in r²SCAN+rVV10, in which the Hf atom has 6 F as neighbours. HSE06-D3(BJ), rev-vdW-DF2 and above all RPBE put the prepared surface below the rebuilt one, which shifts their values wherever only one side is rebuilt. With 1 H, 1 H lies under the surface, and no way there was calculated. So that state's energy isn't that of binding on top.", "r²SCAN+rVV10": 0.95, "ωB97M-V": 0.95}, {"member": "InF₃(01-12)", "note": "[surface] + SiH₄ → [In with 1 H] + SiH₃F. With 1 H, 1 H lies under the surface, and no way there was calculated. So that state's energy isn't that of binding on top. By a learned potential, the surface with 1 H on its In atom and 1 F fewer is metastable by about 1.4 eV.", "r²SCAN+rVV10": 0.1, "HSE06-D3(BJ)": -0.06, "rev-vdW-DF2": -0.1, "ωB97M-V": 0.06}, {"member": "LaF₃(0001)", "note": "[surface] + SiH₄ → [La with 1 H] + SiH₃F. With 1 H, 1 H lies under the surface, and no way there was calculated. So that state's energy isn't that of binding on top.", "r²SCAN+rVV10": 1.15, "HSE06-D3(BJ)": 1.01, "rev-vdW-DF2": 1.05, "RPBE": 0.83, "ωB97M-V": 1.15}, {"member": "LiF(100)", "note": "[surface] + SiH₄ → [Li with 1 H] + SiH₃F.", "r²SCAN+rVV10": 1.51, "HSE06-D3(BJ)": 1.44, "rev-vdW-DF2": 1.46, "RPBE": 1.4, "ωB97M-V": 1.42}, {"member": "MgF₂(110)", "note": "[surface] + SiH₄ → [Mg with 1 H] + SiH₃F. By a learned potential, the surface with 1 H on its Mg atom and 1 F fewer is metastable by about 0.3 eV.", "r²SCAN+rVV10": 1.44, "rev-vdW-DF2": 1.32, "ωB97M-V": 1.36}, {"member": "NiF₂(110)", "note": "[surface] + SiH₄ → [Ni with 1 H] + SiH₃F. With 1 H, 1 H lies under the surface, and no way there was calculated. So that state's energy isn't that of binding on top. HSE06-D3(BJ) and rev-vdW-DF2 are less sure here. Its own record lists a doubt.", "r²SCAN+rVV10": -0.03, "HSE06-D3(BJ)": 0.01, "RPBE": -0.55, "ωB97M-V": 0.11}, {"member": "SnF₄(001)", "note": "[surface] + SiH₄ → [Sn with 1 H] + SiH₃F. By a learned potential, the surface with 1 H on its Sn atom and 1 F fewer is metastable by about 0.7 eV.", "r²SCAN+rVV10": -0.96, "HSE06-D3(BJ)": -1.06, "rev-vdW-DF2": -1.02, "RPBE": -0.93, "ωB97M-V": -1.08}, {"member": "SrF₂(111)", "note": "[surface] + SiH₄ → [Sr with 1 H] + SiH₃F.", "r²SCAN+rVV10": 1.36, "HSE06-D3(BJ)": 1.3, "RPBE": 1.33, "ωB97M-V": 1.29}, {"member": "YF₃(010)", "note": "[surface] + SiH₄ → [Y with 1 H] + SiH₃F.", "HSE06-D3(BJ)": 1.26, "rev-vdW-DF2": 1.29, "RPBE": 1.21, "ωB97M-V": 1.3}, {"member": "ZnF₂(110)", "note": "[surface] + SiH₄ → [Zn with 1 H] + SiH₃F. With 1 H, 1 H lies under the surface, and no way there was calculated. So that state's energy isn't that of binding on top. By a learned potential, the surface with 1 H on its Zn atom and 1 F fewer is metastable by about 1.6 eV.", "r²SCAN+rVV10": 0.22, "HSE06-D3(BJ)": 0.15, "rev-vdW-DF2": 0.06, "RPBE": -0.02}, {"member": "amorphous AlF₃", "note": "[surface] + SiH₄ → [Al with 1 H] + SiH₃F. Its own record lists a doubt.", "r²SCAN+rVV10": 0.65, "HSE06-D3(BJ)": 0.61, "RPBE": 0.57}, {"member": "amorphous AlOF", "note": "[surface] + SiH₄ → [Al with 1 H] + SiH₃F. It starts from a rebuilt surface, 0.21 eV below the prepared one in r²SCAN+rVV10, in which the Al atom has 4 F and 2 O as neighbours. An O and an F have also traded sites about 5 Å from that atom, which gives 0.05 eV of that gain. Its own record lists a doubt.", "r²SCAN+rVV10": 0.81, "HSE06-D3(BJ)": 0.75, "rev-vdW-DF2": 0.7, "RPBE": 0.66, "ωB97M-V": 0.73}, {"member": "amorphous Al₂O₃ with 7.2 F per nm²", "note": "[surface] + SiH₄ → [Al with 1 H] + SiH₃F. The whole face can rebuild to a lower form. Its own record lists a doubt.", "r²SCAN+rVV10": 0.66, "HSE06-D3(BJ)": 0.63, "RPBE": 0.6, "ωB97M-V": 0.6}, {"member": "amorphous HfF₄", "note": "[surface] + SiH₄ → [Hf with 1 H] + SiH₃F. With 1 H, 1 H lies under the surface, and no way there was calculated. So that state's energy isn't that of binding on top. Its own record lists a doubt.", "r²SCAN+rVV10": 0.83, "HSE06-D3(BJ)": 0.69, "ωB97M-V": 0.8}, {"member": "amorphous HfOF₂", "note": "[surface] + SiH₄ → [Hf with 1 H] + SiH₃F. It starts from a rebuilt surface, 0.24 eV below the prepared one in r²SCAN+rVV10, in which the Hf atom has moved 2.1 Å and has 6 F and 1 O as neighbours. Its own record lists a doubt.", "HSE06-D3(BJ)": 0.69, "ωB97M-V": 0.8}, {"member": "amorphous HfO₂ with 6.7 F per nm²", "note": "[surface] + SiH₄ → [Hf with 1 H] + SiH₃F. It starts from a rebuilt surface, 0.21 eV below the prepared one in r²SCAN+rVV10, in which the Hf atom has 5 F and 1 O as neighbours. An O and an F beside that atom have traded sites. With 1 H, 1 H lies under the surface, and no way there was calculated. So that state's energy isn't that of binding on top. The whole face can rebuild to a lower form. Its own record lists a doubt.", "r²SCAN+rVV10": 1.07, "HSE06-D3(BJ)": 0.91, "RPBE": 0.76, "ωB97M-V": 1.02}, {"member": "amorphous SiO₂ with 4.1 F per nm²", "note": "[surface] + SiH₄ → [Si with 1 H] + SiH₃F. The whole face can rebuild to a lower form. Its own record lists a doubt.", "r²SCAN+rVV10": 0.3, "HSE06-D3(BJ)": 0.27, "rev-vdW-DF2": 0.21, "RPBE": 0.2, "ωB97M-V": 0.25}, {"member": "amorphous ZrF₄", "note": "[surface] + SiH₄ → [Zr with 1 H] + SiH₃F. With 1 H, 1 H lies under the surface, and no way there was calculated. So that state's energy isn't that of binding on top. Its own record lists a doubt.", "r²SCAN+rVV10": 0.86, "ωB97M-V": 0.89}, {"member": "fluorinated anatase TiO₂(101), with 10.3 F per nm²", "note": "[surface] + SiH₄ → [Ti with 1 H] + SiH₃F. By a learned potential, the surface with 1 H on its Ti atom and 1 F fewer is metastable by about 1.7 eV.", "r²SCAN+rVV10": 0.76, "HSE06-D3(BJ)": 0.61, "rev-vdW-DF2": 0.66, "ωB97M-V": 0.68}, {"member": "fluorinated bixbyite Y₂O₃(111), with 3.1 F per nm²", "note": "[surface] + SiH₄ → [Y with 1 H] + SiH₃F.", "r²SCAN+rVV10": 1.32, "HSE06-D3(BJ)": 1.25, "rev-vdW-DF2": 1.28, "RPBE": 1.21, "ωB97M-V": 1.28}, {"member": "fluorinated monoclinic HfO₂(-111), with 18.3 F per nm²", "note": "[surface] + SiH₄ → [Hf with 1 H] + SiH₃F. It starts from a rebuilt surface, 1.19 eV below the prepared one in r²SCAN+rVV10, in which the Hf atom has already come out onto the surface, 6.3 Å from its site, and has 6 F as neighbours. An O and an F have also traded sites 8 Å from that atom, which gives 0.2 eV of that gain. With 1 H, 1 of the surface's own O has changed site. That state's energy includes this, on which the methods can differ much. With 1 H, the Hf atom has moved 6.5 Å from its place in the rebuilt surface. The whole face can rebuild to a lower form. Its own record lists a doubt.", "r²SCAN+rVV10": 1.0, "HSE06-D3(BJ)": 1.09, "rev-vdW-DF2": 1.21, "RPBE": 2.06, "ωB97M-V": 0.96}, {"member": "fluorinated monoclinic ZrO₂(-111), with 18.0 F per nm²", "note": "[surface] + SiH₄ → [Zr with 1 H] + SiH₃F. It starts from a rebuilt surface, 0.85 eV below the prepared one in r²SCAN+rVV10, in which the Zr atom has already come out onto the surface, 6.4 Å from its site, and has 6 F as neighbours. An O and an F have also traded sites 8 Å from that atom, which gives 0.2 eV of that gain. With 1 H, 1 of the surface's own O has changed site. That state's energy includes this, on which the methods can differ much. With 1 H, the Zr atom has sunk back towards the slab, which undoes part of the rebuilding. The whole face can rebuild to a lower form. Its own record lists a doubt.", "r²SCAN+rVV10": 0.74, "HSE06-D3(BJ)": 0.86, "rev-vdW-DF2": 1.12, "RPBE": 2.62}, {"member": "fluorinated rutile SnO₂(110), with 9.3 F per nm²", "note": "[surface] + SiH₄ → [Sn with 1 H] + SiH₃F. By a learned potential, the surface with 1 H on its Sn atom and 1 F fewer is metastable by about 1.9 eV. Its own record lists a doubt.", "HSE06-D3(BJ)": -0.76}, {"member": "fluorinated wurtzite ZnO(10-10), with 11.9 F per nm²", "note": "[surface] + SiH₄ → [Zn with 1 H] + SiH₃F. With 1 H, 1 of the surface's own O has changed site. That state's energy includes this, on which the methods can differ much. With 1 H, the Zn atom has moved 4.3 Å from its site, and is already partly removed. By a learned potential, the surface with 1 H on its Zn atom and 1 F fewer is metastable by about 0.7 eV. The whole face can rebuild to a lower form.", "r²SCAN+rVV10": -0.31, "HSE06-D3(BJ)": -0.31, "rev-vdW-DF2": -0.33, "RPBE": -0.48, "ωB97M-V": -0.27}, {"member": "fluorinated α-Al₂O₃(0001), with 10.2 F per nm²", "note": "[surface] + SiH₄ → [Al with 1 H] + SiH₃F. It starts from a rebuilt surface, 0.97 eV below the prepared one in r²SCAN+rVV10, in which the Al atom has moved 5.5 Å and has 3 F and 3 O as neighbours. With 1 H, 1 of the surface's own F has gone to a new site, and that state's energy includes this, on which the methods can differ much. By a learned potential, the surface with 1 H on its Al atom and 1 F fewer is metastable by about 0.2 eV. Its own record lists a doubt.", "r²SCAN+rVV10": 1.0, "HSE06-D3(BJ)": 0.86, "rev-vdW-DF2": 0.82, "RPBE": 0.57}, {"member": "fluorinated α-Al₂O₃(0001), with 15.3 F per nm²", "note": "[surface] + SiH₄ → [Al with 1 H] + SiH₃F. Its own record lists a doubt.", "r²SCAN+rVV10": 1.05, "HSE06-D3(BJ)": 0.92, "rev-vdW-DF2": 0.89, "ωB97M-V": 1.01}, {"member": "fluorinated β-Ga₂O₃(010), with 11.6 F per nm²", "note": "[surface] + SiH₄ → [Ga with 1 H] + SiH₃F. With 1 H, 2 of the surface's own F have gone to new sites, and that state's energy includes this, on which the methods can differ much. By a learned potential, the surface with 1 H on its Ga atom and 1 F fewer is metastable by about 0.5 eV. The whole face can rebuild to a lower form.", "HSE06-D3(BJ)": -0.51, "rev-vdW-DF2": -0.5, "RPBE": -0.82, "ωB97M-V": -0.29}, {"member": "α-AlF₃(01-12) at its fivefold site", "note": "[surface] + SiH₄ → [Al with 1 H] + SiH₃F. By a learned potential, the surface with 1 H on its Al atom and 1 F fewer is metastable by about 0.5 eV.", "HSE06-D3(BJ)": 1.1, "rev-vdW-DF2": 1.05, "RPBE": 0.87, "ωB97M-V": 1.18}, {"member": "α-AlF₃(01-12) at its sixfold site", "note": "[surface] + SiH₄ → [Al with 1 H] + SiH₃F.", "r²SCAN+rVV10": 0.82, "HSE06-D3(BJ)": 0.76, "RPBE": 0.69, "ωB97M-V": 0.75}, {"member": "α-AlF₃(01-12) with one added AlF₃ unit", "note": "[surface] + SiH₄ → [Al with 1 H] + SiH₃F.", "r²SCAN+rVV10": 0.6, "rev-vdW-DF2": 0.51, "RPBE": 0.51, "ωB97M-V": 0.52}, {"member": "α-AlF₃(11-20)", "note": "[surface] + SiH₄ → [Al with 1 H] + SiH₃F.", "r²SCAN+rVV10": 0.62, "HSE06-D3(BJ)": 0.57, "rev-vdW-DF2": 0.53, "RPBE": 0.53, "ωB97M-V": 0.54}, {"member": "α-cristobalite SiO₂(101) with 4.9 F per nm²", "note": "[surface] + SiH₄ → [Si with 1 H] + SiH₃F.", "r²SCAN+rVV10": 0.3, "HSE06-D3(BJ)": 0.27, "rev-vdW-DF2": 0.21, "RPBE": 0.19, "ωB97M-V": 0.25}, {"member": "β-PbF₂(111)", "note": "No reliable value was found."}, {"member": "β-Si₃N₄(0001) with 6.0 F and 6.0 NH per nm²", "note": "[surface] + SiH₄ → [Si with 1 H] + SiH₃F. Its own record lists a doubt.", "r²SCAN+rVV10": 0.43, "HSE06-D3(BJ)": 0.37, "rev-vdW-DF2": 0.34, "RPBE": 0.28, "ωB97M-V": 0.39}, {"member": "β-ZrF₄(-111)", "note": "[surface] + SiH₄ → [Zr with 1 H] + SiH₃F. With 1 H, 1 H lies under the surface, and no way there was calculated. So that state's energy isn't that of binding on top. With 1 H, the Zr atom has moved 3.0 Å from its site.", "r²SCAN+rVV10": 1.16, "HSE06-D3(BJ)": 1.08, "rev-vdW-DF2": 1.08, "RPBE": 1.08}, {"member": "β-ZrF₄(100)", "note": "[surface] + SiH₄ → [Zr with 1 H] + SiH₃F. With 1 H, 1 H lies under the surface, and no way there was calculated. So that state's energy isn't that of binding on top.", "r²SCAN+rVV10": 1.14, "HSE06-D3(BJ)": 1.03, "rev-vdW-DF2": 1.03, "RPBE": 0.88, "ωB97M-V": 1.12}, {"member": "β-ZrF₄(100) with one added ZrF₄ unit", "note": "[surface] + SiH₄ → [Zr with 1 H] + SiH₃F. It starts from a rebuilt surface, 0.06 eV below the prepared one in r²SCAN+rVV10, in which the Zr atom has 6 F as neighbours. HSE06-D3(BJ), rev-vdW-DF2 and above all RPBE put the prepared surface below the rebuilt one, which shifts their values wherever only one side is rebuilt. With 1 H, 1 H lies under the surface, and no way there was calculated. So that state's energy isn't that of binding on top.", "r²SCAN+rVV10": 0.95, "ωB97M-V": 0.96}]}, {"quantity": "the energy of the whole removal from this site by that reagent, in eV", "methods_and_checks": ["A model of a step in thermal atomic layer etching. Materials and reagents are varied systematically, so this pair needn't be a known or workable etch. Each value is the energy of its equation's right side less the left, so a large positive one is a very unfavourable step. What isn't in square brackets is a gas. Each gas is the one written molecule, though some would condense or form dimers, as those of Al and Ga do strongly. Plane-wave PAW DFT, with no zero-point terms. Learned potentials proposed the structures, r²SCAN+rVV10 converged them, and any other method is a single point on those. RPBE has no dispersion term, so can put a state that dispersion binds, as it does a large adsorbed molecule, far too high. This sort missed our check against the temperatures at which chlorosilanes and TiCl₄ begin to etch fluoride powders, which tests only an order. Over 17 cases, the energy of an atom's whole removal from one flat face in r²SCAN+rVV10 put 28 of 38 like pairs (74%) in the measured order, where the mark was 75% and chance gives 50%. Those cases rest on seven slabs, and no other ligand or sort of surface was tested. With two or more ligands on the atom, one search alone can miss a far lower form. "], "members": [{"member": "BaF₂(111)", "note": "[surface] + SiH₄ → [vacancy] + BaHF + SiH₃F.", "r²SCAN+rVV10": 7.22, "HSE06-D3(BJ)": 7.09, "rev-vdW-DF2": 6.75, "RPBE": 5.6, "ωB97M-V": 7.36}, {"member": "CaF₂(111)", "note": "[surface] + SiH₄ → [vacancy] + CaHF + SiH₃F.", "r²SCAN+rVV10": 7.68, "HSE06-D3(BJ)": 7.55, "rev-vdW-DF2": 7.05, "RPBE": 5.93, "ωB97M-V": 7.66}, {"member": "CdF₂(111)", "note": "[surface] + SiH₄ → [vacancy] + CdHF + SiH₃F.", "r²SCAN+rVV10": 3.59, "HSE06-D3(BJ)": 3.03, "rev-vdW-DF2": 2.61, "RPBE": 1.37, "ωB97M-V": 3.51}, {"member": "GaF₃(01-12) at its fivefold site", "note": "[surface] + SiH₄ → [vacancy] + GaHF₂ + SiH₃F. In r²SCAN+rVV10 the vacancy can heal by 1.1 eV.", "r²SCAN+rVV10": 3.92, "HSE06-D3(BJ)": 3.42, "rev-vdW-DF2": 2.89, "ωB97M-V": 3.66}, {"member": "HfF₄(-111)", "note": "[surface] + SiH₄ → [vacancy] + HfHF₃ + SiH₃F. This slab ends otherwise than ZrF₄'s of the same face, with two terminal F on the site for one, so their difference isn't the element's.", "r²SCAN+rVV10": 3.96, "HSE06-D3(BJ)": 3.75, "rev-vdW-DF2": 3.33, "RPBE": 2.17, "ωB97M-V": 3.85}, {"member": "HfF₄(100)", "note": "[surface] + SiH₄ → [vacancy] + HfHF₃ + SiH₃F.", "r²SCAN+rVV10": 4.65, "HSE06-D3(BJ)": 4.18, "rev-vdW-DF2": 3.67, "RPBE": 1.82, "ωB97M-V": 4.58}, {"member": "HfF₄(100) with one added HfF₄ unit", "note": "[surface] + SiH₄ → [vacancy] + HfHF₃ + SiH₃F. It starts from a rebuilt surface, 0.09 eV below the prepared one in r²SCAN+rVV10, in which the Hf atom has 6 F as neighbours. HSE06-D3(BJ), rev-vdW-DF2 and above all RPBE put the prepared surface below the rebuilt one, which shifts their values wherever only one side is rebuilt.", "r²SCAN+rVV10": 3.21, "HSE06-D3(BJ)": 2.56, "rev-vdW-DF2": 2.25, "ωB97M-V": 3.16}, {"member": "InF₃(01-12)", "note": "[surface] + SiH₄ → [vacancy] + InHF₂ + SiH₃F.", "r²SCAN+rVV10": 3.78, "HSE06-D3(BJ)": 3.33, "rev-vdW-DF2": 2.78, "RPBE": 1.56, "ωB97M-V": 3.54}, {"member": "LaF₃(0001)", "note": "[surface] + SiH₄ → [vacancy] + LaHF₂ + SiH₃F.", "r²SCAN+rVV10": 7.65, "HSE06-D3(BJ)": 7.2, "rev-vdW-DF2": 6.71, "RPBE": 4.47, "ωB97M-V": 7.8}, {"member": "LiF(100)", "note": "[surface] + SiH₄ → [vacancy] + LiH + SiH₃F.", "r²SCAN+rVV10": 5.14, "HSE06-D3(BJ)": 5.24, "rev-vdW-DF2": 4.82, "RPBE": 4.35, "ωB97M-V": 4.99}, {"member": "MgF₂(110)", "note": "[surface] + SiH₄ → [vacancy] + MgHF + SiH₃F. In r²SCAN+rVV10 the vacancy can heal by 1.0 eV.", "r²SCAN+rVV10": 6.72, "HSE06-D3(BJ)": 6.46, "rev-vdW-DF2": 5.92, "RPBE": 4.94, "ωB97M-V": 6.4}, {"member": "NiF₂(110)", "note": "[surface] + SiH₄ → [vacancy] + NiHF + SiH₃F. In r²SCAN+rVV10 the vacancy can heal by 0.9 eV. HSE06-D3(BJ) and rev-vdW-DF2 are less sure here. Its own record lists a doubt.", "r²SCAN+rVV10": 5.35, "HSE06-D3(BJ)": 4.87, "rev-vdW-DF2": 3.99, "RPBE": 2.64, "ωB97M-V": 5.22}, {"member": "SnF₄(001)", "note": "[surface] + SiH₄ → [vacancy] + SnHF₃ + SiH₃F.", "r²SCAN+rVV10": 3.54, "HSE06-D3(BJ)": 2.98, "rev-vdW-DF2": 2.25, "RPBE": 0.54, "ωB97M-V": 3.19}, {"member": "SrF₂(111)", "note": "[surface] + SiH₄ → [vacancy] + SrHF + SiH₃F.", "r²SCAN+rVV10": 7.91, "HSE06-D3(BJ)": 7.75, "rev-vdW-DF2": 7.33, "RPBE": 6.22, "ωB97M-V": 7.9}, {"member": "YF₃(010)", "note": "[surface] + SiH₄ → [vacancy] + YHF₂ + SiH₃F.", "r²SCAN+rVV10": 7.81, "HSE06-D3(BJ)": 7.21, "rev-vdW-DF2": 6.86, "RPBE": 4.82, "ωB97M-V": 7.84}, {"member": "ZnF₂(110)", "note": "[surface] + SiH₄ → [vacancy] + ZnHF + SiH₃F. In r²SCAN+rVV10 the vacancy can heal by 0.7 eV.", "r²SCAN+rVV10": 3.12, "HSE06-D3(BJ)": 2.74, "rev-vdW-DF2": 2.21, "RPBE": 1.03, "ωB97M-V": 2.93}, {"member": "amorphous AlF₃", "note": "[surface] + SiH₄ → [vacancy] + AlHF₂ + SiH₃F. Its own record lists a doubt.", "r²SCAN+rVV10": 4.86, "HSE06-D3(BJ)": 4.37, "rev-vdW-DF2": 4.1, "RPBE": 2.88, "ωB97M-V": 4.61}, {"member": "amorphous AlOF", "note": "[surface] + SiH₄ → [vacancy] + AlHF₂ + SiH₃F. It starts from a rebuilt surface, 0.21 eV below the prepared one in r²SCAN+rVV10, in which the Al atom has 4 F and 2 O as neighbours. An O and an F have also traded sites about 5 Å from that atom, which gives 0.05 eV of that gain. Around the vacancy, 1 of the surface's own O has changed site. That state's energy includes this, on which the methods can differ much. In r²SCAN+rVV10 the vacancy can heal by 0.8 eV. Its own record lists a doubt.", "r²SCAN+rVV10": 6.03, "HSE06-D3(BJ)": 5.68, "rev-vdW-DF2": 5.0, "RPBE": 3.25, "ωB97M-V": 5.82}, {"member": "amorphous Al₂O₃ with 7.2 F per nm²", "note": "[surface] + SiH₄ → [vacancy] + AlHF₂ + SiH₃F. The whole face can rebuild to a lower form. Its own record lists a doubt.", "r²SCAN+rVV10": 3.79, "HSE06-D3(BJ)": 3.66, "rev-vdW-DF2": 3.18, "RPBE": 2.21, "ωB97M-V": 3.56}, {"member": "amorphous HfF₄", "note": "[surface] + SiH₄ → [vacancy] + HfHF₃ + SiH₃F. Its own record lists a doubt.", "r²SCAN+rVV10": 4.0, "HSE06-D3(BJ)": 3.68, "rev-vdW-DF2": 3.21, "RPBE": 1.72, "ωB97M-V": 3.95}, {"member": "amorphous HfOF₂", "note": "[surface] + SiH₄ → [vacancy] + HfHF₃ + SiH₃F. It starts from a rebuilt surface, 0.24 eV below the prepared one in r²SCAN+rVV10, in which the Hf atom has moved 2.1 Å and has 6 F and 1 O as neighbours. Its own record lists a doubt.", "r²SCAN+rVV10": 4.19, "HSE06-D3(BJ)": 3.6, "rev-vdW-DF2": 3.23, "ωB97M-V": 4.18}, {"member": "amorphous HfO₂ with 6.7 F per nm²", "note": "[surface] + SiH₄ → [vacancy] + HfHF₃ + SiH₃F. It starts from a rebuilt surface, 0.21 eV below the prepared one in r²SCAN+rVV10, in which the Hf atom has 5 F and 1 O as neighbours. An O and an F beside that atom have traded sites. Around the vacancy, 1 of the surface's own O has changed site. That state's energy includes this, on which the methods can differ much. The whole face can rebuild to a lower form. Its own record lists a doubt.", "r²SCAN+rVV10": 5.53, "HSE06-D3(BJ)": 5.22, "rev-vdW-DF2": 4.61, "RPBE": 2.98, "ωB97M-V": 5.56}, {"member": "amorphous ZrF₄", "note": "[surface] + SiH₄ → [vacancy] + ZrHF₃ + SiH₃F. Its own record lists a doubt.", "r²SCAN+rVV10": 4.07, "HSE06-D3(BJ)": 3.8, "rev-vdW-DF2": 3.49, "ωB97M-V": 3.98}, {"member": "fluorinated anatase TiO₂(101), with 10.3 F per nm²", "note": "[surface] + SiH₄ → [vacancy] + TiHF₃ + SiH₃F. Around the vacancy, 1 of the surface's own O has changed site. That state's energy includes this, on which the methods can differ much.", "r²SCAN+rVV10": 4.41, "HSE06-D3(BJ)": 4.35, "rev-vdW-DF2": 3.69, "RPBE": 2.06, "ωB97M-V": 4.19}, {"member": "fluorinated bixbyite Y₂O₃(111), with 3.1 F per nm²", "note": "[surface] + SiH₄ → [vacancy] + YHF₂ + SiH₃F.", "r²SCAN+rVV10": 9.81, "HSE06-D3(BJ)": 9.55, "rev-vdW-DF2": 8.93, "RPBE": 7.15, "ωB97M-V": 10.03}, {"member": "fluorinated monoclinic HfO₂(-111), with 18.3 F per nm²", "note": "[surface] + SiH₄ → [vacancy] + HfHF₃ + SiH₃F. It starts from a rebuilt surface, 1.19 eV below the prepared one in r²SCAN+rVV10, in which the Hf atom has already come out onto the surface, 6.3 Å from its site, and has 6 F as neighbours. An O and an F have also traded sites 8 Å from that atom, which gives 0.2 eV of that gain. The whole face can rebuild to a lower form. Its own record lists a doubt.", "r²SCAN+rVV10": 3.78, "HSE06-D3(BJ)": 3.54, "rev-vdW-DF2": 3.17, "RPBE": 2.04, "ωB97M-V": 3.76}, {"member": "fluorinated monoclinic ZrO₂(-111), with 18.0 F per nm²", "note": "[surface] + SiH₄ → [vacancy] + ZrHF₃ + SiH₃F. It starts from a rebuilt surface, 0.85 eV below the prepared one in r²SCAN+rVV10, in which the Zr atom has already come out onto the surface, 6.4 Å from its site, and has 6 F as neighbours. An O and an F have also traded sites 8 Å from that atom, which gives 0.2 eV of that gain. The whole face can rebuild to a lower form. Its own record lists a doubt.", "r²SCAN+rVV10": 3.75, "HSE06-D3(BJ)": 3.53, "rev-vdW-DF2": 3.2, "RPBE": 2.02, "ωB97M-V": 3.72}, {"member": "fluorinated rutile SnO₂(110), with 9.3 F per nm²", "note": "[surface] + SiH₄ → [vacancy] + SnHF₃ + SiH₃F. Its own record lists a doubt.", "r²SCAN+rVV10": 4.93, "HSE06-D3(BJ)": 4.67, "rev-vdW-DF2": 3.66, "RPBE": 1.74, "ωB97M-V": 4.88}, {"member": "fluorinated wurtzite ZnO(10-10), with 11.9 F per nm²", "note": "[surface] + SiH₄ → [vacancy] + ZnHF + SiH₃F. Around the vacancy, 1 of the surface's own O has changed site. That state's energy includes this, on which the methods can differ much. The whole face can rebuild to a lower form.", "r²SCAN+rVV10": 1.86, "HSE06-D3(BJ)": 1.74, "rev-vdW-DF2": 1.33, "RPBE": 0.61, "ωB97M-V": 1.75}, {"member": "fluorinated α-Al₂O₃(0001), with 10.2 F per nm²", "note": "[surface] + SiH₄ → [vacancy] + AlHF₂ + SiH₃F. It starts from a rebuilt surface, 0.97 eV below the prepared one in r²SCAN+rVV10, in which the Al atom has moved 5.5 Å and has 3 F and 3 O as neighbours. Its own record lists a doubt.", "r²SCAN+rVV10": 4.92, "HSE06-D3(BJ)": 4.73, "rev-vdW-DF2": 4.3, "RPBE": 3.32, "ωB97M-V": 4.71}, {"member": "fluorinated α-Al₂O₃(0001), with 15.3 F per nm²", "note": "[surface] + SiH₄ → [vacancy] + AlHF₂ + SiH₃F. Its own record lists a doubt.", "r²SCAN+rVV10": 5.32, "HSE06-D3(BJ)": 5.05, "rev-vdW-DF2": 4.42, "RPBE": 2.9, "ωB97M-V": 5.08}, {"member": "fluorinated β-Ga₂O₃(010), with 11.6 F per nm²", "note": "[surface] + SiH₄ → [vacancy] + GaHF₂ + SiH₃F. In r²SCAN+rVV10 the vacancy can heal by 1.2 eV. The whole face can rebuild to a lower form.", "r²SCAN+rVV10": 4.13, "HSE06-D3(BJ)": 3.54, "rev-vdW-DF2": 3.14, "RPBE": 1.46, "ωB97M-V": 4.02}, {"member": "α-AlF₃(01-12) at its fivefold site", "note": "[surface] + SiH₄ → [vacancy] + AlHF₂ + SiH₃F. In r²SCAN+rVV10 the vacancy can heal by 0.7 eV.", "r²SCAN+rVV10": 6.16, "HSE06-D3(BJ)": 5.68, "rev-vdW-DF2": 5.17, "RPBE": 3.69, "ωB97M-V": 5.87}, {"member": "α-AlF₃(01-12) at its sixfold site", "note": "[surface] + SiH₄ → [vacancy] + AlHF₂ + SiH₃F. In r²SCAN+rVV10 the vacancy can heal by 0.8 eV.", "r²SCAN+rVV10": 6.23, "HSE06-D3(BJ)": 5.74, "rev-vdW-DF2": 5.23, "RPBE": 3.77, "ωB97M-V": 5.93}, {"member": "α-AlF₃(01-12) with one added AlF₃ unit", "note": "[surface] + SiH₄ → [vacancy] + AlHF₂ + SiH₃F.", "r²SCAN+rVV10": 3.98, "HSE06-D3(BJ)": 3.64, "rev-vdW-DF2": 3.27, "RPBE": 2.27, "ωB97M-V": 3.72}, {"member": "α-AlF₃(11-20)", "note": "[surface] + SiH₄ → [vacancy] + AlHF₂ + SiH₃F. In r²SCAN+rVV10 the vacancy can heal by 0.9 eV.", "r²SCAN+rVV10": 4.75, "HSE06-D3(BJ)": 4.35, "rev-vdW-DF2": 3.94, "RPBE": 2.69, "ωB97M-V": 4.46}, {"member": "β-PbF₂(111)", "note": "[surface] + SiH₄ → [vacancy] + PbHF + SiH₃F. With a first anionic ligand this site rebuilds locally, which in three cases gained only 0.1 to 0.2 eV in r²SCAN+rVV10. The other methods probably differ mostly over that, and not over the exchange. The vacancy rebuilds likewise. The whole face can rebuild to a lower form. Its own record lists a doubt.", "r²SCAN+rVV10": 2.94, "HSE06-D3(BJ)": 3.25, "rev-vdW-DF2": 3.47, "RPBE": 3.15, "ωB97M-V": 2.9}, {"member": "β-ZrF₄(-111)", "note": "[surface] + SiH₄ → [vacancy] + ZrHF₃ + SiH₃F.", "r²SCAN+rVV10": 3.84, "HSE06-D3(BJ)": 3.48, "rev-vdW-DF2": 3.13, "RPBE": 1.66, "ωB97M-V": 3.75}, {"member": "β-ZrF₄(100)", "note": "[surface] + SiH₄ → [vacancy] + ZrHF₃ + SiH₃F.", "r²SCAN+rVV10": 4.55, "HSE06-D3(BJ)": 4.16, "rev-vdW-DF2": 3.67, "RPBE": 1.78, "ωB97M-V": 4.5}, {"member": "β-ZrF₄(100) with one added ZrF₄ unit", "note": "[surface] + SiH₄ → [vacancy] + ZrHF₃ + SiH₃F. It starts from a rebuilt surface, 0.06 eV below the prepared one in r²SCAN+rVV10, in which the Zr atom has 6 F as neighbours. HSE06-D3(BJ), rev-vdW-DF2 and above all RPBE put the prepared surface below the rebuilt one, which shifts their values wherever only one side is rebuilt.", "r²SCAN+rVV10": 3.19, "HSE06-D3(BJ)": 2.6, "rev-vdW-DF2": 2.31, "ωB97M-V": 3.13}]}]}